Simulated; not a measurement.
{"material": "V in Ru at 800 K", "family": "solutes at the grain boundaries of liners, plugs and other chip metals", "design": {"metal": "Ru", "solute": "V", "kelvin": 800}, "subject": "A solute's segregation to high-angle grain boundaries of a metal", "method": "The DFT code: r²SCAN with PAW at 420 eV and Gaussian smearing of 0.2 eV, extrapolated to none, with spin where the host is Co, and a starting spin on solutes that may keep one. One solute lies in a crystal of 96 to 128 atoms, or at one of three high-angle boundaries in a periodic bicrystal of 80 to 112. The learned potential PET-OMat (or PET-MAD, for Ti, and for O and F in Co, Mo and W) picks up to four sites at each, and DFT relaxes them. The boundaries' widths, the harmonic vibrations and the thermal expansion come from such a potential. White and Coghlan's isotherm combines the sites. Each energy is corrected, from DFT's stress, for the strain that the cell would release if the grain could swell or the boundary widen. The boundary's stiffness is the potential's.", "check_against_measurements": {"summary": "No usable free energy of one solute was found measured in any of these metals, so the checks are on others. On fourteen pairs in Cu, Ni, Al, Pt and Nb, the change between two solutes was 0.28 eV off, against 0.46 for predicting no change, and on ten in Fe it was 0.55 against 0.35, mostly since P and S were 1.1 and 0.7 eV too strong, with nearly every large change in the right direction. The measured values were about 0.6 of ours, so the error grows with the strength. Four pairs in hcp metals were checked, which is too few for a verdict. Ca and Y in Mg (−0.37 and −0.25 eV) were near the −0.32 and −0.27 that we derived from single boundaries' profiles (Mouhib 2024, whose own value from the peak is about −0.16, and Robson 2016). Co and Cr in Zr were too strong by 1.2 and 0.5 eV, against tracer diffusion's −0.07 and 0 (Corvalán Moya 2007), and the cause is unchecked. In an as-grown Ru film, which needn't be at equilibrium, one impurity that segregates in our calculation wasn't enriched at the boundaries (Wang and co-workers). Nothing checks the deepest site or the added volume, and the clean boundaries' energies, which the reports print, failed a check against hot metals, by threefold in W and Mo.", "properties": {"free energy of segregation to the boundaries": {"bar": "unchecked", "least_change_taken_as_resolved": "0.7 eV"}}, "failed": {"a clean boundary's energy": "an error in a change of 0.60 in the logarithm, against a bar of 0.30 and 0.50 for predicting no change"}}, "limits": "Three ordered boundaries stand for a polycrystal's. The sites fill independently, so solutes neither attract nor repel one another, beyond their own images 5 to 10 Å away. Whether the solute would dissolve or precipitate isn't tested. A site is set aside if the boundary rebuilds around it and stays so without the solute. In the small cell one grain can slide about 1 Å towards a solute. Such sites are kept, and their number is rough. A solute with no preference comes out near −0.05 eV, since the sites that are counted can make several monolayers. The boundaries in Ti, hcp Co and Au include twins or other boundaries of low energy, since some that are more general rebuild in the potential. r²SCAN in the DFT code gives hcp Co a fault of −75 mJ/m², against a measured 27 (Korner 1983), and magnetises Pd, which is held nonmagnetic here. The causes are unchecked. A solute with spin starts from one state in each cell, and no lower one is sought. In test cells of non-magnetic metals, of which only Cu's had a grain boundary, other starts lowered none by more than 0.13 eV, except Co in Au (0.7 eV). At the twist boundaries of Ti and hcp Co, the k-mesh lacks some of the cell's symmetry along its long axis, which the DFT code may warn of. The effect wasn't measured.", "values": [{"property": "volume that one dissolved atom adds", "value": -0.436, "unit": "Å³"}, {"property": "free energy of segregation to the boundaries", "value": -0.167, "unit": "eV"}, {"property": "segregation energy at the deepest site that was calculated", "value": -0.204, "unit": "eV"}], "free_energy_of_segregation_eV_by_kelvin": {"400": -0.142, "500": -0.144, "600": -0.15, "700": -0.158, "800": -0.167, "900": -0.176}, "report": "Ru is hcp here, with a = 2.704 Å, c = 4.262 Å and a bulk modulus of 339 GPa.\nIn the grain, V (in place of one Ru, 12 neighbours at 2.63–2.70 Å and the next at 3.78) changes the volume by -0.44 Å³, or -3% of one Ru atom's. The learned potential PET-OMat relaxed that cell, and r²SCAN's forces on it were too small to ask for a further step.\nThe energy to move one V from the grain to each site, without vibrations, so that a negative one attracts it. The learned potential PET-OMat picked and first relaxed these sites, and r²SCAN in the DFT code relaxed them further wherever its forces asked for that. A site's number names a place in that clean boundary, and is the same for every solute in this metal. Its count can take in other sites that are nearly alike.\n  Σ7(21-30) tilt, clean 1.90 J/m² at 0 K:\n    -0.10 eV, counted as 6.6 sites/nm² (in place of one Ru, 0.1 Å from site 2, 10 neighbours at 2.51–2.86 Å and the next at 3.57)\n    -0.09 eV, counted as 6.6 sites/nm² (in place of one Ru, 0.1 Å from site 1, 10 neighbours at 2.36–2.68 Å and the next at 3.59)\n    +0.05 eV, counted as 6.6 sites/nm² (in place of one Ru, 0.1 Å from site 3, 11 neighbours at 2.34–3.09 Å and the next at 3.50)\n  (11-22) twin, clean 0.77 J/m² at 0 K:\n    -0.03 eV, counted as 16.9 sites/nm² (in place of one Ru, 0.0 Å from site 1, with like sites only 2.50 Å apart, 11 neighbours at 2.44–2.77 Å and the next at 3.60)\n    -0.02 eV, counted as 8.5 sites/nm² (in place of one Ru, 0.0 Å from site 4, with like sites only 2.63 Å apart, 12 neighbours at 2.61–2.72 Å and the next at 3.71)\n    -0.00 eV, counted as 33.8 sites/nm² (in place of one Ru, 0.0 Å from site 2, with like sites only 2.65 Å apart, 12 neighbours at 2.58–2.73 Å and the next at 3.75)\n  Σ7(0001) twist, clean 1.19 J/m² at 0 K:\n    -0.20 eV, counted as 4.5 sites/nm² (in place of one Ru, 0.2 Å from site 12, 11 neighbours at 2.43–2.94 Å and the next at 3.19)\n    -0.18 eV, counted as 4.5 sites/nm² (in place of one Ru, 0.1 Å from site 4, 11 neighbours at 2.57–2.77 Å and the next at 3.17)\n    -0.16 eV, counted as 18.1 sites/nm² (in place of one Ru, 0.1 Å from site 6, 11 neighbours at 2.42–2.94 Å and the next at 3.29)\nTo the three boundaries together, at 800 K and a quarter of a monolayer, the free energy of segregation is -0.17 eV. It would be -0.16 without the vibrations and thermal expansion, which are the learned potential's, on the structures that it relaxed.", "cells": [{"cell": "clean grain", "k_mesh": [5, 5, 5], "energy_eV": -565507.420461315, "stress_GPa": [[-0.1759, 0.0, -0.0], [0.0, -0.1759, -0.0], [-0.0, -0.0, -0.1115]], "total_site_moment_bohr_magnetons": 0.0, "start_made_by": "the ideal lattice", "start_angstrom": {"symbols": ["Ru", "Ru", "Ru", "Ru", "Ru", "Ru", "Ru", "Ru", "Ru", "Ru", "Ru", "Ru", "Ru", "Ru", "Ru", "Ru", "Ru", "Ru", "Ru", "Ru", "Ru", "Ru", "Ru", "Ru", "Ru", "Ru", "Ru", "Ru", "Ru", "Ru", "Ru", "Ru", "Ru", "Ru", "Ru", "Ru", "Ru", "Ru", "Ru", "Ru", "Ru", "Ru", "Ru", "Ru", "Ru", "Ru", "Ru", "Ru", "Ru", "Ru", "Ru", "Ru", "Ru", "Ru", "Ru", "Ru", "Ru", "Ru", "Ru", "Ru", "Ru", "Ru", "Ru", "Ru", "Ru", "Ru", "Ru", "Ru", "Ru", "Ru", "Ru", "Ru", "Ru", "Ru", "Ru", "Ru", "Ru", "Ru", "Ru", "Ru", "Ru", "Ru", "Ru", "Ru", "Ru", "Ru", "Ru", "Ru", "Ru", "Ru", "Ru", "Ru", "Ru", "Ru", "Ru", "Ru"], "cell": [[10.8148, 0.0, 0.0], [-5.4074, 9.365892, 0.0], [0.0, 0.0, 12.7848]], "positions": [[0.0, 0.0, 0.0], [0.0, 1.560982, 2.1308], [0.0, 0.0, 4.2616], [0.0, 1.560982, 6.3924], [0.0, 0.0, 8.5232], [0.0, 1.560982, 10.654], [-1.35185, 2.341473, 0.0], [-1.35185, 3.902455, 2.1308], [-1.35185, 2.341473, 4.2616], [-1.35185, 3.902455, 6.3924], [-1.35185, 2.341473, 8.5232], [-1.35185, 3.902455, 10.654], [-2.7037, 4.682946, 0.0], [-2.7037, 6.243928, 2.1308], [-2.7037, 4.682946, 4.2616], [-2.7037, 6.243928, 6.3924], [-2.7037, 4.682946, 8.5232], [-2.7037, 6.243928, 10.654], [-4.05555, 7.024419, 0.0], [-4.05555, 8.585401, 2.1308], [-4.05555, 7.024419, 4.2616], [-4.05555, 8.585401, 6.3924], [-4.05555, 7.024419, 8.5232], [-4.05555, 8.585401, 10.654], [2.7037, 0.0, 0.0], [2.7037, 1.560982, 2.1308], [2.7037, 0.0, 4.2616], [2.7037, 1.560982, 6.3924], [2.7037, 0.0, 8.5232], [2.7037, 1.560982, 10.654], [1.35185, 2.341473, 0.0], [1.35185, 3.902455, 2.1308], [1.35185, 2.341473, 4.2616], [1.35185, 3.902455, 6.3924], [1.35185, 2.341473, 8.5232], [1.35185, 3.902455, 10.654], [0.0, 4.682946, 0.0], [0.0, 6.243928, 2.1308], [0.0, 4.682946, 4.2616], [0.0, 6.243928, 6.3924], [0.0, 4.682946, 8.5232], [0.0, 6.243928, 10.654], [-1.35185, 7.024419, 0.0], [-1.35185, 8.585401, 2.1308], [-1.35185, 7.024419, 4.2616], [-1.35185, 8.585401, 6.3924], [-1.35185, 7.024419, 8.5232], [-1.35185, 8.585401, 10.654], [5.4074, 0.0, 0.0], [5.4074, 1.560982, 2.1308], [5.4074, 0.0, 4.2616], [5.4074, 1.560982, 6.3924], [5.4074, 0.0, 8.5232], [5.4074, 1.560982, 10.654], [4.05555, 2.341473, 0.0], [4.05555, 3.902455, 2.1308], [4.05555, 2.341473, 4.2616], [4.05555, 3.902455, 6.3924], [4.05555, 2.341473, 8.5232], [4.05555, 3.902455, 10.654], [2.7037, 4.682946, 0.0], [2.7037, 6.243928, 2.1308], [2.7037, 4.682946, 4.2616], [2.7037, 6.243928, 6.3924], [2.7037, 4.682946, 8.5232], [2.7037, 6.243928, 10.654], [1.35185, 7.024419, 0.0], [1.35185, 8.585401, 2.1308], [1.35185, 7.024419, 4.2616], [1.35185, 8.585401, 6.3924], [1.35185, 7.024419, 8.5232], [1.35185, 8.585401, 10.654], [8.1111, 0.0, 0.0], [8.1111, 1.560982, 2.1308], [8.1111, 0.0, 4.2616], [8.1111, 1.560982, 6.3924], [8.1111, 0.0, 8.5232], [8.1111, 1.560982, 10.654], [6.75925, 2.341473, 0.0], [6.75925, 3.902455, 2.1308], [6.75925, 2.341473, 4.2616], [6.75925, 3.902455, 6.3924], [6.75925, 2.341473, 8.5232], [6.75925, 3.902455, 10.654], [5.4074, 4.682946, 0.0], [5.4074, 6.243928, 2.1308], [5.4074, 4.682946, 4.2616], [5.4074, 6.243928, 6.3924], [5.4074, 4.682946, 8.5232], [5.4074, 6.243928, 10.654], [4.05555, 7.024419, 0.0], [4.05555, 8.585401, 2.1308], [4.05555, 7.024419, 4.2616], [4.05555, 8.585401, 6.3924], [4.05555, 7.024419, 8.5232], [4.05555, 8.585401, 10.654]]}, "relaxed_by_dft_angstrom": {"symbols": ["Ru", "Ru", "Ru", "Ru", "Ru", "Ru", "Ru", "Ru", "Ru", "Ru", "Ru", "Ru", "Ru", "Ru", "Ru", "Ru", "Ru", "Ru", "Ru", "Ru", "Ru", "Ru", "Ru", "Ru", "Ru", "Ru", "Ru", "Ru", "Ru", "Ru", "Ru", "Ru", "Ru", "Ru", "Ru", "Ru", "Ru", "Ru", "Ru", "Ru", "Ru", "Ru", "Ru", "Ru", "Ru", "Ru", "Ru", "Ru", "Ru", "Ru", "Ru", "Ru", "Ru", "Ru", "Ru", "Ru", "Ru", "Ru", "Ru", "Ru", "Ru", "Ru", "Ru", "Ru", "Ru", "Ru", "Ru", "Ru", "Ru", "Ru", "Ru", "Ru", "Ru", "Ru", "Ru", "Ru", "Ru", "Ru", "Ru", "Ru", "Ru", "Ru", "Ru", "Ru", "Ru", "Ru", "Ru", "Ru", "Ru", "Ru", "Ru", "Ru", "Ru", "Ru", "Ru", "Ru"], "cell": [[10.8148, 0.0, 0.0], [-5.4074, 9.365892, 0.0], [0.0, 0.0, 12.7848]], "positions": [[-0.0, -0.0, -0.0], [0.0, 1.560982, 2.1308], [-0.0, -0.0, 4.2616], [0.0, 1.560982, 6.3924], [-0.0, -0.0, 8.5232], [0.0, 1.560982, 10.654], [-1.35185, 2.341473, -0.0], [-1.35185, 3.902455, 2.1308], [-1.35185, 2.341473, 4.2616], [-1.35185, 3.902455, 6.3924], [-1.35185, 2.341473, 8.5232], [-1.35185, 3.902455, 10.654], [-2.7037, 4.682946, -0.0], [-2.7037, 6.243928, 2.1308], [-2.7037, 4.682946, 4.2616], [-2.7037, 6.243928, 6.3924], [-2.7037, 4.682946, 8.5232], [-2.7037, 6.243928, 10.654], [-4.05555, 7.024419, -0.0], [-4.05555, 8.585401, 2.1308], [-4.05555, 7.024419, 4.2616], [-4.05555, 8.585401, 6.3924], [-4.05555, 7.024419, 8.5232], [-4.05555, 8.585401, 10.654], [2.7037, -0.0, -0.0], [2.7037, 1.560982, 2.1308], [2.7037, -0.0, 4.2616], [2.7037, 1.560982, 6.3924], [2.7037, -0.0, 8.5232], [2.7037, 1.560982, 10.654], [1.35185, 2.341473, -0.0], [1.35185, 3.902455, 2.1308], [1.35185, 2.341473, 4.2616], [1.35185, 3.902455, 6.3924], [1.35185, 2.341473, 8.5232], [1.35185, 3.902455, 10.654], [-0.0, 4.682946, -0.0], [0.0, 6.243928, 2.1308], [-0.0, 4.682946, 4.2616], [0.0, 6.243928, 6.3924], [-0.0, 4.682946, 8.5232], [0.0, 6.243928, 10.654], [-1.35185, 7.024419, -0.0], [-1.35185, 8.585401, 2.1308], [-1.35185, 7.024419, 4.2616], [-1.35185, 8.585401, 6.3924], [-1.35185, 7.024419, 8.5232], [-1.35185, 8.585401, 10.654], [5.4074, -0.0, -0.0], [5.4074, 1.560982, 2.1308], [5.4074, -0.0, 4.2616], [5.4074, 1.560982, 6.3924], [5.4074, -0.0, 8.5232], [5.4074, 1.560982, 10.654], [4.05555, 2.341473, -0.0], [4.05555, 3.902455, 2.1308], [4.05555, 2.341473, 4.2616], [4.05555, 3.902455, 6.3924], [4.05555, 2.341473, 8.5232], [4.05555, 3.902455, 10.654], [2.7037, 4.682946, -0.0], [2.7037, 6.243928, 2.1308], [2.7037, 4.682946, 4.2616], [2.7037, 6.243928, 6.3924], [2.7037, 4.682946, 8.5232], [2.7037, 6.243928, 10.654], [1.35185, 7.024419, -0.0], [1.35185, 8.585401, 2.1308], [1.35185, 7.024419, 4.2616], [1.35185, 8.585401, 6.3924], [1.35185, 7.024419, 8.5232], [1.35185, 8.585401, 10.654], [8.1111, -0.0, -0.0], [8.1111, 1.560982, 2.1308], [8.1111, -0.0, 4.2616], [8.1111, 1.560982, 6.3924], [8.1111, -0.0, 8.5232], [8.1111, 1.560982, 10.654], [6.75925, 2.341473, -0.0], [6.75925, 3.902455, 2.1308], [6.75925, 2.341473, 4.2616], [6.75925, 3.902455, 6.3924], [6.75925, 2.341473, 8.5232], [6.75925, 3.902455, 10.654], [5.4074, 4.682946, -0.0], [5.4074, 6.243928, 2.1308], [5.4074, 4.682946, 4.2616], [5.4074, 6.243928, 6.3924], [5.4074, 4.682946, 8.5232], [5.4074, 6.243928, 10.654], [4.05555, 7.024419, -0.0], [4.05555, 8.585401, 2.1308], [4.05555, 7.024419, 4.2616], [4.05555, 8.585401, 6.3924], [4.05555, 7.024419, 8.5232], [4.05555, 8.585401, 10.654]]}}, {"cell": "grain with one V", "site": "in place of one Ru, 12 neighbours at 2.63–2.70 Å and the next at 3.78", "energy_from_the_grain_eV": 0.0, "dft_version": "0.2.0", "k_mesh": [5, 5, 5], "energy_eV": -562534.5639549267, "stress_GPa": [[-0.0498, 0.0, -0.0], [0.0, -0.0498, -0.0], [-0.0, -0.0, -0.0213]], "total_site_moment_bohr_magnetons": 0.0, "start_made_by": "relaxation in the learned potential PET-OMat", "start_angstrom": {"symbols": ["V", "Ru", "Ru", "Ru", "Ru", "Ru", "Ru", "Ru", "Ru", "Ru", "Ru", "Ru", "Ru", "Ru", "Ru", "Ru", "Ru", "Ru", "Ru", "Ru", "Ru", "Ru", "Ru", "Ru", "Ru", "Ru", "Ru", "Ru", "Ru", "Ru", "Ru", "Ru", "Ru", "Ru", "Ru", "Ru", "Ru", "Ru", "Ru", "Ru", "Ru", "Ru", "Ru", "Ru", "Ru", "Ru", "Ru", "Ru", "Ru", "Ru", "Ru", "Ru", "Ru", "Ru", "Ru", "Ru", "Ru", "Ru", "Ru", "Ru", "Ru", "Ru", "Ru", "Ru", "Ru", "Ru", "Ru", "Ru", "Ru", "Ru", "Ru", "Ru", "Ru", "Ru", "Ru", "Ru", "Ru", "Ru", "Ru", "Ru", "Ru", "Ru", "Ru", "Ru", "Ru", "Ru", "Ru", "Ru", "Ru", "Ru", "Ru", "Ru", "Ru", "Ru", "Ru", "Ru"], "cell": [[10.8148, 0.0, 0.0], [-5.4074, 9.365892, 0.0], [0.0, 0.0, 12.7848]], "positions": [[0.000944, 0.003896, 0.004883], [0.000944, 1.558995, 2.127727], [0.000944, 0.003896, 4.251835], [0.000944, 1.56073, 6.397283], [0.000944, 0.003896, 8.542731], [0.000944, 1.558995, 10.666839], [-1.3594, 2.341611, 0.004883], [-1.350327, 3.905724, 2.13639], [-1.35204, 2.344567, 4.270427], [-1.351253, 3.907469, 6.397283], [-1.35204, 2.344567, 8.524139], [-1.350327, 3.905724, 10.658176], [-2.702126, 4.687206, 0.004883], [-2.70301, 6.24864, 2.13639], [-2.703057, 4.686668, 4.265273], [-2.701962, 6.246965, 6.397283], [-2.703057, 4.686668, 8.529294], [-2.70301, 6.24864, 10.658176], [-4.062108, 7.022839, 0.004883], [-4.059701, 8.592239, 2.127727], [-4.055868, 7.027734, 4.270427], [-4.058198, 8.591371, 6.397283], [-4.055868, 7.027734, 8.524139], [-4.059701, 8.592239, 10.666839], [2.705636, 0.013132, 0.004883], [2.702668, 1.563737, 2.13526], [2.704516, 0.00528, 4.270427], [2.703463, 1.564196, 6.397283], [2.704516, 0.00528, 8.524139], [2.702668, 1.563737, 10.659306], [1.361288, 2.341611, 0.004883], [1.352215, 3.905724, 2.13639], [1.353929, 2.344567, 4.270427], [1.353141, 3.907469, 6.397283], [1.353929, 2.344567, 8.524139], [1.352215, 3.905724, 10.658176], [0.000944, 4.685241, 0.004883], [0.000944, 6.247824, 2.134456], [0.000944, 4.686214, 4.266493], [0.000944, 6.247824, 6.397283], [0.000944, 4.686214, 8.528073], [0.000944, 6.247824, 10.66011], [-1.352293, 7.029116, 0.004883], [-1.351739, 8.58911, 2.13639], [-1.35145, 7.02863, 4.266493], [-1.349765, 8.589039, 6.397283], [-1.35145, 7.02863, 8.528073], [-1.351739, 8.58911, 10.658176], [5.408344, 0.003169, 0.004883], [5.408344, 1.564373, 2.13465], [5.408344, 0.004244, 4.265273], [5.408344, 1.564841, 6.397283], [5.408344, 0.004244, 8.529294], [5.408344, 1.564373, 10.659916], [4.055068, 2.344546, 0.004883], [4.056056, 3.906604, 2.13465], [4.056322, 2.34527, 4.265731], [4.056462, 3.90637, 6.397283], [4.056322, 2.34527, 8.528835], [4.056056, 3.906604, 10.659916], [2.704014, 4.687206, 0.004883], [2.704898, 6.24864, 2.13639], [2.704945, 4.686668, 4.265273], [2.70385, 6.246965, 6.397283], [2.704945, 4.686668, 8.529294], [2.704898, 6.24864, 10.658176], [1.354181, 7.029116, 0.004883], [1.353627, 8.58911, 2.13639], [1.353339, 7.02863, 4.266493], [1.351653, 8.589039, 6.397283], [1.353339, 7.02863, 8.528073], [1.353627, 8.58911, 10.658176], [8.111052, 0.013132, 0.004883], [8.11402, 1.563737, 2.13526], [8.112172, 0.00528, 4.270427], [8.113225, 1.564196, 6.397283], [8.112172, 0.00528, 8.524139], [8.11402, 1.563737, 10.659306], [6.76162, 2.344546, 0.004883], [6.760632, 3.906604, 2.13465], [6.760367, 2.34527, 4.265731], [6.760226, 3.90637, 6.397283], [6.760367, 2.34527, 8.528835], [6.760632, 3.906604, 10.659916], [5.408344, 4.688489, 0.004883], [5.408344, 6.250106, 2.13526], [5.408344, 4.687042, 4.265731], [5.408344, 6.249188, 6.397283], [5.408344, 4.687042, 8.528835], [5.408344, 6.250106, 10.659306], [4.063996, 7.022839, 0.004883], [4.061589, 8.592239, 2.127727], [4.057757, 7.027734, 4.270427], [4.060087, 8.591371, 6.397283], [4.057757, 7.027734, 8.524139], [4.061589, 8.592239, 10.666839]]}, "relaxed_by_dft_angstrom": {"symbols": ["V", "Ru", "Ru", "Ru", "Ru", "Ru", "Ru", "Ru", "Ru", "Ru", "Ru", "Ru", "Ru", "Ru", "Ru", "Ru", "Ru", "Ru", "Ru", "Ru", "Ru", "Ru", "Ru", "Ru", "Ru", "Ru", "Ru", "Ru", "Ru", "Ru", "Ru", "Ru", "Ru", "Ru", "Ru", "Ru", "Ru", "Ru", "Ru", "Ru", "Ru", "Ru", "Ru", "Ru", "Ru", "Ru", "Ru", "Ru", "Ru", "Ru", "Ru", "Ru", "Ru", "Ru", "Ru", "Ru", "Ru", "Ru", "Ru", "Ru", "Ru", "Ru", "Ru", "Ru", "Ru", "Ru", "Ru", "Ru", "Ru", "Ru", "Ru", "Ru", "Ru", "Ru", "Ru", "Ru", "Ru", "Ru", "Ru", "Ru", "Ru", "Ru", "Ru", "Ru", "Ru", "Ru", "Ru", "Ru", "Ru", "Ru", "Ru", "Ru", "Ru", "Ru", "Ru", "Ru"], "cell": [[10.8148, 0.0, 0.0], [-5.4074, 9.365892, 0.0], [0.0, 0.0, 12.7848]], "positions": [[0.000944, 0.003896, 0.004883], [0.000944, 1.558995, 2.127727], [0.000944, 0.003896, 4.251835], [0.000944, 1.56073, 6.397283], [0.000944, 0.003896, 8.542731], [0.000944, 1.558995, 10.666839], [-1.3594, 2.341611, 0.004883], [-1.350327, 3.905724, 2.13639], [-1.35204, 2.344567, 4.270427], [-1.351253, 3.907469, 6.397283], [-1.35204, 2.344567, 8.524139], [-1.350327, 3.905724, 10.658176], [-2.702126, 4.687206, 0.004883], [-2.70301, 6.24864, 2.13639], [-2.703057, 4.686668, 4.265273], [-2.701962, 6.246965, 6.397283], [-2.703057, 4.686668, 8.529294], [-2.70301, 6.24864, 10.658176], [-4.062108, 7.022839, 0.004883], [-4.059701, 8.592239, 2.127727], [-4.055868, 7.027734, 4.270427], [-4.058198, 8.591371, 6.397283], [-4.055868, 7.027734, 8.524139], [-4.059701, 8.592239, 10.666839], [2.705636, 0.013132, 0.004883], [2.702668, 1.563737, 2.13526], [2.704516, 0.00528, 4.270427], [2.703463, 1.564196, 6.397283], [2.704516, 0.00528, 8.524139], [2.702668, 1.563737, 10.659306], [1.361288, 2.341611, 0.004883], [1.352215, 3.905724, 2.13639], [1.353929, 2.344567, 4.270427], [1.353141, 3.907469, 6.397283], [1.353929, 2.344567, 8.524139], [1.352215, 3.905724, 10.658176], [0.000944, 4.685241, 0.004883], [0.000944, 6.247824, 2.134456], [0.000944, 4.686214, 4.266493], [0.000944, 6.247824, 6.397283], [0.000944, 4.686214, 8.528073], [0.000944, 6.247824, 10.66011], [-1.352293, 7.029116, 0.004883], [-1.351739, 8.58911, 2.13639], [-1.35145, 7.02863, 4.266493], [-1.349765, 8.589039, 6.397283], [-1.35145, 7.02863, 8.528073], [-1.351739, 8.58911, 10.658176], [5.408344, 0.003169, 0.004883], [5.408344, 1.564373, 2.13465], [5.408344, 0.004244, 4.265273], [5.408344, 1.564841, 6.397283], [5.408344, 0.004244, 8.529294], [5.408344, 1.564373, 10.659916], [4.055068, 2.344546, 0.004883], [4.056056, 3.906604, 2.13465], [4.056322, 2.34527, 4.265731], [4.056462, 3.90637, 6.397283], [4.056322, 2.34527, 8.528835], [4.056056, 3.906604, 10.659916], [2.704014, 4.687206, 0.004883], [2.704898, 6.24864, 2.13639], [2.704945, 4.686668, 4.265273], [2.70385, 6.246965, 6.397283], [2.704945, 4.686668, 8.529294], [2.704898, 6.24864, 10.658176], [1.354181, 7.029116, 0.004883], [1.353627, 8.58911, 2.13639], [1.353339, 7.02863, 4.266493], [1.351653, 8.589039, 6.397283], [1.353339, 7.02863, 8.528073], [1.353627, 8.58911, 10.658176], [8.111052, 0.013132, 0.004883], [8.11402, 1.563737, 2.13526], [8.112172, 0.00528, 4.270427], [8.113225, 1.564196, 6.397283], [8.112172, 0.00528, 8.524139], [8.11402, 1.563737, 10.659306], [6.76162, 2.344546, 0.004883], [6.760632, 3.906604, 2.13465], [6.760367, 2.34527, 4.265731], [6.760226, 3.90637, 6.397283], [6.760367, 2.34527, 8.528835], [6.760632, 3.906604, 10.659916], [5.408344, 4.688489, 0.004883], [5.408344, 6.250106, 2.13526], [5.408344, 4.687042, 4.265731], [5.408344, 6.249188, 6.397283], [5.408344, 4.687042, 8.528835], [5.408344, 6.250106, 10.659306], [4.063996, 7.022839, 0.004883], [4.061589, 8.592239, 2.127727], [4.057756, 7.027734, 4.270427], [4.060086, 8.591371, 6.397283], [4.057756, 7.027734, 8.524139], [4.061589, 8.592239, 10.666839]]}}, {"cell": "clean Σ7(21-30) tilt boundary", "k_mesh": [4, 5, 2], "energy_eV": -518367.3519199305, "stress_GPa": [[-1.9468, 0.0, -0.1943], [0.0, -1.3993, 0.0], [-0.1943, 0.0, 0.2941]], "total_site_moment_bohr_magnetons": 0.0, "start_made_by": "relaxation in the learned potential PET-OMat", "start_angstrom": {"symbols": ["Ru", "Ru", "Ru", "Ru", "Ru", "Ru", "Ru", "Ru", "Ru", "Ru", "Ru", "Ru", "Ru", "Ru", "Ru", "Ru", "Ru", "Ru", "Ru", "Ru", "Ru", "Ru", "Ru", "Ru", "Ru", "Ru", "Ru", "Ru", "Ru", "Ru", "Ru", "Ru", "Ru", "Ru", "Ru", "Ru", "Ru", "Ru", "Ru", "Ru", "Ru", "Ru", "Ru", "Ru", "Ru", "Ru", "Ru", "Ru", "Ru", "Ru", "Ru", "Ru", "Ru", "Ru", "Ru", "Ru", "Ru", "Ru", "Ru", "Ru", "Ru", "Ru", "Ru", "Ru", "Ru", "Ru", "Ru", "Ru", "Ru", "Ru", "Ru", "Ru", "Ru", "Ru", "Ru", "Ru", "Ru", "Ru", "Ru", "Ru", "Ru", "Ru", "Ru", "Ru", "Ru", "Ru", "Ru", "Ru"], "cell": [[8.5232, 0.0, 0.0], [0.0, 7.153318, 0.0], [1.70464, 0.0, 19.963102]], "positions": [[2.776011, 2.467743, 15.39918], [4.81435, 0.773659, 15.719902], [2.808859, 4.809463, 16.422258], [4.910156, 3.308868, 16.615351], [2.728512, 0.270566, 17.133561], [4.891483, 5.930057, 17.470215], [2.756211, 2.788362, 18.078582], [4.881137, 1.284975, 18.338855], [2.767071, 5.379304, 18.95498], [4.892705, 3.832356, 19.229319], [2.755168, 0.773532, 19.828741], [3.191268, 6.391709, 0.158224], [1.053731, 3.332886, 0.757645], [3.179365, 1.785938, 1.031984], [1.065299, 5.880266, 1.648109], [3.190225, 4.376879, 1.908382], [1.054953, 1.235184, 2.516749], [3.217925, 6.894676, 2.853404], [1.03628, 3.856374, 3.371614], [3.137577, 2.355778, 3.564706], [1.132086, 6.391582, 4.267062], [3.170425, 4.697498, 4.587784], [1.891945, 6.044402, 14.569336], [4.115206, 4.350318, 14.248614], [1.859097, 1.232805, 13.546257], [4.0194, 6.885527, 13.353165], [1.939445, 3.847225, 12.834955], [4.038073, 2.353398, 12.4983], [1.911745, 6.365021, 11.889934], [4.048419, 4.861634, 11.62966], [1.900885, 1.802645, 11.013536], [4.036851, 0.255697, 10.739197], [1.912788, 4.350191, 10.139775], [4.033648, 2.81505, 9.847189], [1.909585, 6.909545, 9.247768], [4.045551, 5.362597, 8.973429], [1.898017, 2.303607, 8.357304], [4.034691, 0.800221, 8.097031], [1.908363, 4.811843, 7.488664], [4.006992, 3.318017, 7.15201], [1.927036, 0.279715, 6.6338], [4.087339, 5.932437, 6.440707], [1.83123, 2.814923, 5.738351], [4.054491, 1.120839, 5.417629], [7.037611, 2.467743, 15.39918], [9.07595, 0.773659, 15.719902], [7.070459, 4.809463, 16.422258], [9.171756, 3.308868, 16.615351], [6.990112, 0.270566, 17.133561], [9.153083, 5.930057, 17.470215], [7.017811, 2.788362, 18.078582], [9.142737, 1.284975, 18.338855], [7.028671, 5.379304, 18.95498], [9.154305, 3.832356, 19.229319], [7.016768, 0.773532, 19.828741], [7.452868, 6.391709, 0.158224], [5.315331, 3.332886, 0.757645], [7.440965, 1.785938, 1.031984], [5.326899, 5.880266, 1.648109], [7.451825, 4.376879, 1.908382], [5.316553, 1.235184, 2.516749], [7.479525, 6.894676, 2.853404], [5.29788, 3.856374, 3.371614], [7.399177, 2.355778, 3.564706], [5.393686, 6.391582, 4.267062], [7.432025, 4.697498, 4.587784], [6.153545, 6.044402, 14.569336], [8.376806, 4.350318, 14.248614], [6.120697, 1.232805, 13.546257], [8.281, 6.885527, 13.353165], [6.201045, 3.847225, 12.834955], [8.299673, 2.353398, 12.4983], [6.173345, 6.365021, 11.889934], [8.310019, 4.861634, 11.62966], [6.162485, 1.802645, 11.013536], [8.298451, 0.255697, 10.739197], [6.174388, 4.350191, 10.139775], [8.295248, 2.81505, 9.847189], [6.171185, 6.909545, 9.247768], [8.307151, 5.362597, 8.973429], [6.159617, 2.303607, 8.357304], [8.296291, 0.800221, 8.097031], [6.169963, 4.811843, 7.488664], [8.268592, 3.318017, 7.15201], [6.188636, 0.279715, 6.6338], [8.348939, 5.932437, 6.440707], [6.09283, 2.814923, 5.738351], [8.316091, 1.120839, 5.417629]]}, "relaxed_by_dft_angstrom": {"symbols": ["Ru", "Ru", "Ru", "Ru", "Ru", "Ru", "Ru", "Ru", "Ru", "Ru", "Ru", "Ru", "Ru", "Ru", "Ru", "Ru", "Ru", "Ru", "Ru", "Ru", "Ru", "Ru", "Ru", "Ru", "Ru", "Ru", "Ru", "Ru", "Ru", "Ru", "Ru", "Ru", "Ru", "Ru", "Ru", "Ru", "Ru", "Ru", "Ru", "Ru", "Ru", "Ru", "Ru", "Ru", "Ru", "Ru", "Ru", "Ru", "Ru", "Ru", "Ru", "Ru", "Ru", "Ru", "Ru", "Ru", "Ru", "Ru", "Ru", "Ru", "Ru", "Ru", "Ru", "Ru", "Ru", "Ru", "Ru", "Ru", "Ru", "Ru", "Ru", "Ru", "Ru", "Ru", "Ru", "Ru", "Ru", "Ru", "Ru", "Ru", "Ru", "Ru", "Ru", "Ru", "Ru", "Ru", "Ru", "Ru"], "cell": [[8.5232, 0.0, 0.0], [0.0, 7.153318, 0.0], [1.70464, 0.0, 19.963102]], "positions": [[2.792939, 2.470579, 15.385663], [4.820038, 0.774963, 15.722525], [2.79721, 4.809615, 16.422747], [4.915034, 3.316141, 16.624051], [2.727698, 0.266132, 17.116726], [4.895806, 5.927528, 17.459346], [2.752251, 2.7919, 18.072593], [4.882865, 1.288611, 18.333454], [2.772863, 5.387952, 18.953972], [4.893718, 3.840813, 19.221853], [2.755332, 0.76991, 19.826138], [3.191104, 6.395331, 0.160826], [1.052719, 3.324428, 0.765111], [3.173573, 1.777289, 1.032992], [1.063571, 5.87663, 1.65351], [3.194185, 4.373341, 1.914371], [1.05063, 1.237713, 2.527618], [3.218738, 6.89911, 2.870238], [1.031402, 3.849101, 3.362913], [3.149226, 2.355627, 3.564217], [1.126398, 6.390279, 4.264439], [3.153497, 4.694662, 4.601301], [1.875017, 6.047238, 14.582852], [4.109518, 4.351622, 14.24599], [1.870746, 1.232956, 13.545768], [4.014522, 6.8928, 13.344464], [1.940258, 3.842791, 12.851789], [4.03375, 2.350869, 12.509169], [1.915705, 6.368559, 11.895922], [4.046691, 4.86527, 11.635061], [1.895093, 1.811293, 11.014543], [4.035839, 0.264154, 10.746662], [1.912624, 4.346569, 10.142377], [4.033812, 2.818672, 9.844587], [1.910598, 6.901087, 9.240302], [4.051343, 5.353948, 8.972421], [1.899745, 2.299971, 8.351903], [4.030731, 0.796682, 8.091042], [1.912686, 4.814372, 7.477795], [4.006178, 3.322451, 7.135175], [1.931914, 0.272442, 6.6425], [4.07569, 5.932286, 6.441196], [1.836918, 2.81362, 5.740974], [4.071419, 1.118003, 5.404112], [7.054539, 2.470579, 15.385663], [9.081638, 0.774963, 15.722525], [7.05881, 4.809615, 16.422747], [9.176634, 3.316141, 16.624051], [6.989298, 0.266132, 17.116726], [9.157406, 5.927528, 17.459346], [7.013851, 2.7919, 18.072593], [9.144465, 1.288611, 18.333454], [7.034463, 5.387952, 18.953972], [9.155318, 3.840813, 19.221853], [7.016932, 0.76991, 19.826138], [7.452704, 6.395331, 0.160826], [5.314319, 3.324428, 0.765111], [7.435173, 1.777289, 1.032992], [5.325171, 5.87663, 1.65351], [7.455785, 4.373341, 1.914371], [5.31223, 1.237713, 2.527618], [7.480338, 6.89911, 2.870238], [5.293002, 3.849101, 3.362913], [7.410826, 2.355627, 3.564217], [5.387998, 6.390279, 4.264439], [7.415097, 4.694662, 4.601301], [6.136617, 6.047238, 14.582852], [8.371118, 4.351622, 14.24599], [6.132346, 1.232956, 13.545768], [8.276122, 6.8928, 13.344464], [6.201858, 3.842791, 12.851789], [8.29535, 2.350869, 12.509169], [6.177305, 6.368559, 11.895922], [8.308291, 4.86527, 11.635061], [6.156693, 1.811293, 11.014543], [8.297439, 0.264154, 10.746662], [6.174224, 4.346569, 10.142377], [8.295412, 2.818672, 9.844587], [6.172198, 6.901087, 9.240302], [8.312943, 5.353948, 8.972421], [6.161345, 2.299971, 8.351903], [8.292331, 0.796682, 8.091042], [6.174286, 4.814372, 7.477795], [8.267778, 3.322451, 7.135175], [6.193514, 0.272442, 6.6425], [8.33729, 5.932286, 6.441196], [6.098518, 2.81362, 5.740974], [8.333019, 1.118003, 5.404112]]}}, {"cell": "Σ7(21-30) tilt boundary with one V", "site": "in place of one Ru, 0.1 Å from site 2, 10 neighbours at 2.51–2.86 Å and the next at 3.57", "energy_from_the_grain_eV": -0.096, "dft_version": "0.2.0", "k_mesh": [4, 5, 2], "energy_eV": -515394.5897429984, "stress_GPa": [[-1.8961, 0.0279, -0.3635], [0.0279, -1.3935, 0.0008], [-0.3635, 0.0008, 0.7562]], "total_site_moment_bohr_magnetons": 0.0, "start_made_by": "relaxation in the learned potential PET-OMat", "start_angstrom": {"symbols": ["Ru", "Ru", "Ru", "Ru", "Ru", "Ru", "Ru", "Ru", "Ru", "Ru", "Ru", "Ru", "Ru", "Ru", "Ru", "Ru", "Ru", "Ru", "Ru", "Ru", "Ru", "Ru", "Ru", "Ru", "Ru", "Ru", "Ru", "Ru", "Ru", "Ru", "Ru", "Ru", "Ru", "Ru", "Ru", "Ru", "Ru", "Ru", "Ru", "Ru", "Ru", "Ru", "V", "Ru", "Ru", "Ru", "Ru", "Ru", "Ru", "Ru", "Ru", "Ru", "Ru", "Ru", "Ru", "Ru", "Ru", "Ru", "Ru", "Ru", "Ru", "Ru", "Ru", "Ru", "Ru", "Ru", "Ru", "Ru", "Ru", "Ru", "Ru", "Ru", "Ru", "Ru", "Ru", "Ru", "Ru", "Ru", "Ru", "Ru", "Ru", "Ru", "Ru", "Ru", "Ru", "Ru", "Ru", "Ru"], "cell": [[8.5232, 0.0, 0.0], [0.0, 7.153318, 0.0], [1.70464, 0.0, 19.963102]], "positions": [[2.784025, 2.474525, 15.396016], [4.81474, 0.774727, 15.727591], [2.7878, 4.812639, 16.42836], [4.904916, 3.318196, 16.63743], [2.718088, 0.270819, 17.126373], [4.884667, 5.929815, 17.471801], [2.740322, 2.795358, 18.083805], [4.8696, 1.291029, 18.347974], [2.758953, 5.388614, 18.963431], [4.880399, 3.843717, 19.236493], [2.740611, 0.770065, 19.83855], [3.176598, 6.396471, 0.172713], [1.038001, 3.327592, 0.771721], [3.156391, 1.776663, 1.053024], [1.045604, 5.882287, 1.657102], [3.174111, 4.375962, 1.940549], [1.035134, 1.244305, 2.558645], [3.200582, 6.904556, 2.883649], [1.005187, 3.84642, 3.354995], [3.13198, 2.359852, 3.595205], [1.107113, 6.381226, 4.270099], [3.090747, 4.700728, 4.669566], [1.887639, 6.053936, 14.582319], [4.11782, 4.350576, 14.253584], [1.88357, 1.238774, 13.54599], [4.027767, 6.89621, 13.345349], [1.952425, 3.849054, 12.855477], [4.047551, 2.35505, 12.505747], [1.93027, 6.373085, 11.896133], [4.06225, 4.867873, 11.636737], [1.911672, 1.81221, 11.007523], [4.052883, 0.267235, 10.745729], [1.930506, 4.349183, 10.144213], [4.050267, 2.826105, 9.845286], [1.928106, 6.90185, 9.238607], [4.07196, 5.352474, 8.978083], [1.921983, 2.303187, 8.346556], [4.046976, 0.807176, 8.085247], [1.941461, 4.842185, 7.456755], [3.995914, 3.32148, 7.095409], [1.955121, 0.280807, 6.635611], [4.110093, 5.940008, 6.459641], [1.799444, 2.761496, 5.713399], [4.095109, 1.123824, 5.393447], [7.043985, 2.474202, 15.398244], [9.076373, 0.775043, 15.725777], [7.048344, 4.812126, 16.429388], [9.166488, 3.318372, 16.634463], [6.979015, 0.270163, 17.126973], [9.146114, 5.929852, 17.469703], [7.000788, 2.794498, 18.086203], [9.131618, 1.291572, 18.343108], [7.019387, 5.388572, 18.964702], [9.139683, 3.842975, 19.232995], [7.001404, 0.771358, 19.837206], [7.436223, 6.397819, 0.169346], [5.294594, 3.324971, 0.783739], [7.419791, 1.777482, 1.043032], [5.30532, 5.877647, 1.666247], [7.4331, 4.376401, 1.922775], [5.300955, 1.233555, 2.543594], [7.46238, 6.903752, 2.878486], [5.268947, 3.857134, 3.391615], [7.386933, 2.361381, 3.567233], [5.37906, 6.373806, 4.270478], [7.410846, 4.69129, 4.617662], [6.149494, 6.054232, 14.583636], [8.377592, 4.350679, 14.253599], [6.143971, 1.239503, 13.54904], [8.28883, 6.896526, 13.345454], [6.214245, 3.847152, 12.853913], [8.309623, 2.355055, 12.506167], [6.192438, 6.372757, 11.896336], [8.324139, 4.868129, 11.635979], [6.172692, 1.814026, 11.013637], [8.313348, 0.268941, 10.746607], [6.191736, 4.35027, 10.143216], [8.314074, 2.824063, 9.846772], [6.190625, 6.90706, 9.240641], [8.33448, 5.353599, 8.972768], [6.175278, 2.306599, 8.350745], [8.317105, 0.809271, 8.087739], [6.19814, 4.814997, 7.47538], [8.303755, 3.327227, 7.116862], [6.214295, 0.277815, 6.653866], [8.350881, 5.941706, 6.4509], [6.111352, 2.807911, 5.755208], [8.343096, 1.132517, 5.402275]]}, "relaxed_by_dft_angstrom": {"symbols": ["Ru", "Ru", "Ru", "Ru", "Ru", "Ru", "Ru", "Ru", "Ru", "Ru", "Ru", "Ru", "Ru", "Ru", "Ru", "Ru", "Ru", "Ru", "Ru", "Ru", "Ru", "Ru", "Ru", "Ru", "Ru", "Ru", "Ru", "Ru", "Ru", "Ru", "Ru", "Ru", "Ru", "Ru", "Ru", "Ru", "Ru", "Ru", "Ru", "Ru", "Ru", "Ru", "V", "Ru", "Ru", "Ru", "Ru", "Ru", "Ru", "Ru", "Ru", "Ru", "Ru", "Ru", "Ru", "Ru", "Ru", "Ru", "Ru", "Ru", "Ru", "Ru", "Ru", "Ru", "Ru", "Ru", "Ru", "Ru", "Ru", "Ru", "Ru", "Ru", "Ru", "Ru", "Ru", "Ru", "Ru", "Ru", "Ru", "Ru", "Ru", "Ru", "Ru", "Ru", "Ru", "Ru", "Ru", "Ru"], "cell": [[8.5232, 0.0, 0.0], [0.0, 7.153318, 0.0], [1.70464, 0.0, 19.963102]], "positions": [[2.780957, 2.475246, 15.398318], [4.814334, 0.771927, 15.729615], [2.787179, 4.814452, 16.429311], [4.903372, 3.318705, 16.636756], [2.718392, 0.271016, 17.12983], [4.883928, 5.931397, 17.475661], [2.741634, 2.796745, 18.08517], [4.870728, 1.292867, 18.347033], [2.760918, 5.390859, 18.96446], [4.880799, 3.845355, 19.23807], [2.740582, 0.771711, 19.839374], [3.179247, 6.396679, 0.173735], [1.040326, 3.328262, 0.772445], [3.157175, 1.780101, 1.057334], [1.0459, 5.879254, 1.65724], [3.177201, 4.379876, 1.937835], [1.040729, 1.242494, 2.558544], [3.198863, 6.899255, 2.875939], [1.007857, 3.849448, 3.358232], [3.129594, 2.364625, 3.60366], [1.107877, 6.383828, 4.272163], [3.093933, 4.713446, 4.668662], [1.890287, 6.055168, 14.579687], [4.119432, 4.348279, 14.252866], [1.883293, 1.239177, 13.544912], [4.030074, 6.894966, 13.346475], [1.953309, 3.849102, 12.85349], [4.048331, 2.354119, 12.50315], [1.930325, 6.372128, 11.896828], [4.06169, 4.868899, 11.636813], [1.910841, 1.810956, 11.008013], [4.05258, 0.266089, 10.745688], [1.931578, 4.345998, 10.142878], [4.048074, 2.823544, 9.841014], [1.92793, 6.906414, 9.234507], [4.068183, 5.35321, 8.978221], [1.91965, 2.301421, 8.344909], [4.048219, 0.805434, 8.080005], [1.946269, 4.84274, 7.448344], [4.000353, 3.31735, 7.104539], [1.947015, 0.289223, 6.625822], [4.115283, 5.936533, 6.457965], [1.77217, 2.756381, 5.7049], [4.096225, 1.122842, 5.385959], [7.040544, 2.476607, 15.401826], [9.076296, 0.772714, 15.727286], [7.048413, 4.815171, 16.430981], [9.164878, 3.318225, 16.634117], [6.980664, 0.272227, 17.129645], [9.145651, 5.931398, 17.473264], [7.001703, 2.795497, 18.087542], [9.133062, 1.293052, 18.342447], [7.022176, 5.390776, 18.966332], [9.139552, 3.843773, 19.232732], [7.001393, 0.773519, 19.836755], [7.439737, 6.397397, 0.169216], [5.295702, 3.325609, 0.787002], [7.419544, 1.777757, 1.046032], [5.306221, 5.877246, 1.665316], [7.436025, 4.376608, 1.921058], [5.302288, 1.232636, 2.54212], [7.461533, 6.902139, 2.877222], [5.272922, 3.860159, 3.395501], [7.387124, 2.360034, 3.568334], [5.382425, 6.382744, 4.269888], [7.422266, 4.694287, 4.609648], [6.152589, 6.053552, 14.581074], [8.380016, 4.348097, 14.252679], [6.145088, 1.239957, 13.550243], [8.290568, 6.894679, 13.346305], [6.213937, 3.84719, 12.852882], [8.309148, 2.355046, 12.501875], [6.19338, 6.371176, 11.896032], [8.324788, 4.868918, 11.63511], [6.170875, 1.813145, 11.015496], [8.313773, 0.269751, 10.749616], [6.192056, 4.351283, 10.142547], [8.312416, 2.822182, 9.844068], [6.190811, 6.905002, 9.2435], [8.340524, 5.351305, 8.971082], [6.17168, 2.298142, 8.349018], [8.320515, 0.806524, 8.086578], [6.191849, 4.811646, 7.479684], [8.308411, 3.326892, 7.121159], [6.205752, 0.274798, 6.661546], [8.355679, 5.928856, 6.451823], [6.110085, 2.81722, 5.755519], [8.312193, 1.120887, 5.407167]]}}, {"cell": "Σ7(21-30) tilt boundary with one V", "site": "in place of one Ru, 0.1 Å from site 1, 10 neighbours at 2.36–2.68 Å and the next at 3.59", "energy_from_the_grain_eV": -0.085, "dft_version": "0.2.0", "k_mesh": [4, 5, 2], "energy_eV": -515394.57597028726, "stress_GPa": [[-1.8056, 0.0554, -0.375], [0.0554, -1.2403, -0.1608], [-0.375, -0.1608, 0.9996]], "total_site_moment_bohr_magnetons": 0.0, "start_made_by": "relaxation in the learned potential PET-OMat", "start_angstrom": {"symbols": ["Ru", "Ru", "V", "Ru", "Ru", "Ru", "Ru", "Ru", "Ru", "Ru", "Ru", "Ru", "Ru", "Ru", "Ru", "Ru", "Ru", "Ru", "Ru", "Ru", "Ru", "Ru", "Ru", "Ru", "Ru", "Ru", "Ru", "Ru", "Ru", "Ru", "Ru", "Ru", "Ru", "Ru", "Ru", "Ru", "Ru", "Ru", "Ru", "Ru", "Ru", "Ru", "Ru", "Ru", "Ru", "Ru", "Ru", "Ru", "Ru", "Ru", "Ru", "Ru", "Ru", "Ru", "Ru", "Ru", "Ru", "Ru", "Ru", "Ru", "Ru", "Ru", "Ru", "Ru", "Ru", "Ru", "Ru", "Ru", "Ru", "Ru", "Ru", "Ru", "Ru", "Ru", "Ru", "Ru", "Ru", "Ru", "Ru", "Ru", "Ru", "Ru", "Ru", "Ru", "Ru", "Ru", "Ru", "Ru"], "cell": [[8.5232, 0.0, 0.0], [0.0, 7.153318, 0.0], [1.70464, 0.0, 19.963102]], "positions": [[2.799433, 2.484654, 15.369563], [4.826055, 0.789655, 15.728957], [2.83295, 4.826327, 16.441571], [4.93037, 3.327812, 16.633668], [2.732305, 0.279602, 17.092735], [4.89569, 5.924872, 17.435886], [2.76682, 2.808743, 18.074135], [4.89029, 1.295016, 18.334546], [2.77512, 5.380147, 18.948959], [4.902374, 3.849657, 19.212529], [2.762741, 0.772927, 19.823181], [3.199297, 6.396776, 0.157403], [1.061749, 3.330609, 0.761009], [3.180403, 1.781708, 1.030413], [1.071124, 5.884558, 1.650322], [3.200177, 4.377754, 1.91389], [1.057718, 1.241878, 2.527822], [3.225405, 6.903908, 2.868229], [1.036929, 3.851802, 3.364594], [3.154383, 2.357764, 3.567673], [1.127944, 6.396139, 4.264066], [3.158248, 4.697704, 4.602027], [1.86722, 6.041499, 14.659121], [4.091238, 4.360914, 14.278807], [1.8587, 1.22616, 13.555564], [3.997859, 6.884769, 13.36847], [1.935833, 3.836904, 12.879359], [4.022731, 2.34709, 12.529703], [1.905286, 6.364925, 11.911799], [4.034084, 4.861761, 11.645359], [1.884164, 1.811574, 11.029725], [4.026814, 0.263629, 10.765565], [1.902747, 4.34348, 10.153591], [4.024558, 2.817931, 9.856711], [1.902085, 6.900171, 9.257075], [4.043083, 5.353093, 8.985641], [1.892478, 2.298129, 8.362411], [4.023217, 0.79528, 8.10398], [1.906667, 4.814665, 7.492086], [4.000966, 3.320809, 7.147822], [1.925802, 0.272203, 6.652243], [4.069008, 5.931163, 6.44808], [1.83518, 2.817668, 5.747215], [4.064642, 1.119188, 5.415244], [7.070958, 2.475671, 15.3764], [9.075018, 0.797324, 15.726315], [7.065452, 4.807063, 16.428323], [9.205923, 3.341537, 16.620756], [6.996055, 0.2713, 17.110657], [9.181805, 5.92606, 17.420985], [7.027941, 2.798358, 18.07358], [9.156244, 1.298638, 18.33275], [7.049536, 5.394279, 18.948935], [9.165851, 3.849089, 19.213089], [7.02537, 0.772736, 19.822457], [7.460337, 6.401383, 0.158238], [5.322246, 3.33012, 0.760947], [7.444243, 1.783066, 1.028929], [5.332076, 5.879599, 1.651245], [7.46311, 4.377488, 1.91302], [5.319634, 1.242313, 2.523943], [7.483839, 6.903675, 2.867805], [5.298431, 3.853176, 3.362548], [7.415689, 2.358208, 3.566919], [5.390363, 6.397871, 4.267419], [7.419591, 4.697983, 4.601799], [6.121038, 6.046703, 14.599506], [8.366009, 4.36341, 14.252848], [6.121299, 1.228324, 13.553051], [8.262448, 6.888858, 13.358398], [6.190106, 3.841835, 12.86741], [8.282223, 2.351118, 12.527493], [6.166823, 6.364293, 11.910883], [8.300279, 4.861818, 11.648965], [6.146557, 1.811533, 11.026767], [8.28746, 0.261961, 10.760813], [6.165211, 4.344947, 10.153353], [8.286427, 2.817034, 9.856485], [6.16314, 6.900109, 9.252801], [8.304496, 5.353741, 8.983435], [6.154099, 2.298488, 8.361127], [8.285424, 0.795203, 8.102287], [6.167985, 4.814657, 7.489599], [8.262547, 3.320803, 7.146768], [6.187054, 0.272072, 6.651146], [8.332674, 5.930778, 6.447136], [6.096346, 2.81755, 5.746225], [8.327665, 1.11817, 5.41335]]}, "relaxed_by_dft_angstrom": {"symbols": ["Ru", "Ru", "V", "Ru", "Ru", "Ru", "Ru", "Ru", "Ru", "Ru", "Ru", "Ru", "Ru", "Ru", "Ru", "Ru", "Ru", "Ru", "Ru", "Ru", "Ru", "Ru", "Ru", "Ru", "Ru", "Ru", "Ru", "Ru", "Ru", "Ru", "Ru", "Ru", "Ru", "Ru", "Ru", "Ru", "Ru", "Ru", "Ru", "Ru", "Ru", "Ru", "Ru", "Ru", "Ru", "Ru", "Ru", "Ru", "Ru", "Ru", "Ru", "Ru", "Ru", "Ru", "Ru", "Ru", "Ru", "Ru", "Ru", "Ru", "Ru", "Ru", "Ru", "Ru", "Ru", "Ru", "Ru", "Ru", "Ru", "Ru", "Ru", "Ru", "Ru", "Ru", "Ru", "Ru", "Ru", "Ru", "Ru", "Ru", "Ru", "Ru", "Ru", "Ru", "Ru", "Ru", "Ru", "Ru"], "cell": [[8.5232, 0.0, 0.0], [0.0, 7.153318, 0.0], [1.70464, 0.0, 19.963102]], "positions": [[2.800042, 2.481151, 15.376547], [4.822407, 0.780738, 15.731585], [2.858406, 4.839602, 16.437276], [4.935167, 3.322845, 16.632857], [2.736861, 0.28159, 17.104863], [4.896596, 5.923591, 17.441401], [2.771068, 2.81452, 18.07137], [4.89526, 1.298858, 18.332145], [2.776451, 5.381378, 18.947374], [4.903161, 3.84787, 19.212076], [2.764599, 0.776135, 19.820318], [3.20069, 6.398794, 0.155997], [1.065647, 3.333954, 0.758707], [3.181649, 1.781979, 1.030489], [1.074161, 5.88548, 1.651921], [3.20384, 4.380692, 1.91204], [1.059715, 1.244668, 2.531418], [3.225791, 6.903935, 2.866197], [1.041258, 3.851042, 3.364829], [3.161109, 2.35931, 3.566874], [1.128249, 6.397136, 4.263439], [3.162846, 4.698365, 4.596884], [1.856997, 6.042599, 14.673353], [4.082329, 4.35386, 14.27721], [1.859663, 1.220558, 13.561682], [3.996848, 6.878128, 13.367709], [1.928683, 3.834263, 12.871806], [4.017074, 2.341655, 12.5292], [1.902607, 6.358296, 11.912414], [4.028682, 4.861124, 11.646317], [1.879501, 1.808741, 11.031775], [4.02411, 0.261514, 10.767833], [1.903535, 4.339883, 10.155673], [4.022195, 2.813837, 9.85259], [1.899269, 6.898821, 9.260449], [4.041363, 5.352141, 8.987903], [1.888972, 2.294364, 8.362268], [4.021537, 0.792436, 8.10561], [1.903164, 4.811788, 7.493058], [3.999567, 3.317463, 7.149982], [1.922185, 0.270184, 6.65515], [4.069035, 5.927961, 6.44857], [1.833039, 2.819478, 5.74646], [4.056589, 1.117117, 5.420119], [7.067956, 2.469781, 15.37838], [9.084011, 0.815376, 15.72546], [7.064604, 4.816092, 16.421255], [9.205915, 3.359728, 16.62017], [7.002591, 0.273275, 17.105573], [9.183114, 5.928794, 17.401623], [7.034973, 2.806322, 18.079577], [9.163778, 1.306905, 18.326266], [7.057489, 5.39066, 18.946359], [9.169205, 3.849616, 19.214493], [7.028918, 0.775783, 19.821808], [7.463916, 6.404664, 0.160494], [5.326053, 3.327539, 0.763227], [7.447018, 1.784741, 1.027447], [5.33325, 5.880273, 1.651351], [7.466236, 4.381832, 1.911846], [5.321396, 1.243315, 2.517496], [7.485567, 6.902763, 2.863104], [5.30236, 3.856613, 3.363329], [7.415773, 2.358953, 3.566095], [5.390611, 6.40159, 4.26627], [7.425044, 4.697979, 4.596942], [6.120712, 6.048198, 14.596198], [8.36459, 4.360589, 14.248101], [6.11427, 1.231636, 13.55715], [8.257563, 6.882437, 13.361448], [6.180377, 3.842474, 12.865425], [8.280198, 2.348281, 12.531988], [6.164499, 6.363213, 11.908781], [8.29613, 4.861345, 11.647188], [6.14205, 1.809405, 11.028512], [8.285497, 0.257834, 10.763196], [6.163738, 4.344559, 10.155164], [8.283195, 2.81379, 9.854891], [6.160334, 6.898114, 9.253987], [8.303188, 5.35188, 8.98381], [6.151713, 2.295832, 8.360796], [8.283368, 0.792263, 8.103994], [6.163781, 4.81167, 7.493442], [8.261365, 3.319407, 7.149182], [6.183153, 0.272817, 6.652024], [8.330221, 5.928193, 6.448211], [6.094268, 2.820229, 5.746383], [8.323002, 1.116758, 5.413484]]}}, {"cell": "Σ7(21-30) tilt boundary with one V", "site": "in place of one Ru, 0.1 Å from site 3, 11 neighbours at 2.34–3.09 Å and the next at 3.50", "energy_from_the_grain_eV": 0.052, "dft_version": "0.2.0", "k_mesh": [4, 5, 2], "energy_eV": -515394.4434717561, "stress_GPa": [[-1.9416, 0.0738, -0.3368], [0.0738, -1.152, 0.1761], [-0.3368, 0.1761, 0.4095]], "total_site_moment_bohr_magnetons": 0.0, "start_made_by": "relaxation in the learned potential PET-OMat", "start_angstrom": {"symbols": ["Ru", "Ru", "Ru", "Ru", "Ru", "Ru", "Ru", "Ru", "Ru", "Ru", "Ru", "Ru", "Ru", "Ru", "Ru", "Ru", "Ru", "Ru", "Ru", "Ru", "Ru", "Ru", "Ru", "Ru", "Ru", "Ru", "Ru", "Ru", "Ru", "Ru", "Ru", "Ru", "Ru", "Ru", "Ru", "Ru", "Ru", "Ru", "Ru", "Ru", "Ru", "Ru", "Ru", "Ru", "Ru", "Ru", "Ru", "Ru", "Ru", "Ru", "Ru", "Ru", "Ru", "Ru", "Ru", "Ru", "Ru", "Ru", "Ru", "Ru", "Ru", "Ru", "Ru", "Ru", "Ru", "V", "Ru", "Ru", "Ru", "Ru", "Ru", "Ru", "Ru", "Ru", "Ru", "Ru", "Ru", "Ru", "Ru", "Ru", "Ru", "Ru", "Ru", "Ru", "Ru", "Ru", "Ru", "Ru"], "cell": [[8.5232, 0.0, 0.0], [0.0, 7.153318, 0.0], [1.70464, 0.0, 19.963102]], "positions": [[2.786632, 2.475698, 15.394643], [4.816662, 0.778073, 15.726171], [2.793624, 4.814222, 16.429137], [4.90943, 3.320353, 16.632541], [2.722899, 0.271672, 17.123838], [4.890706, 5.932291, 17.467369], [2.746653, 2.79701, 18.081285], [4.876138, 1.293525, 18.340635], [2.765139, 5.392141, 18.961414], [4.886104, 3.846928, 19.230393], [2.747736, 0.77559, 19.832417], [3.183905, 6.399111, 0.170738], [1.044301, 3.330712, 0.775869], [3.164607, 1.781706, 1.041321], [1.053202, 5.879, 1.663454], [3.185153, 4.377221, 1.925436], [1.040916, 1.243636, 2.536822], [3.208735, 6.897674, 2.872007], [1.001408, 3.860179, 3.387238], [3.133316, 2.357901, 3.574427], [1.113103, 6.383483, 4.265605], [3.140086, 4.695142, 4.603013], [1.880047, 6.049303, 14.586321], [4.11307, 4.350415, 14.252207], [1.878195, 1.233373, 13.550565], [4.019987, 6.892422, 13.347981], [1.945623, 3.842083, 12.857467], [4.040653, 2.35058, 12.512354], [1.922763, 6.367841, 11.898112], [4.053553, 4.863726, 11.639121], [1.904312, 1.809435, 11.018181], [4.043981, 0.262071, 10.74888], [1.922109, 4.344357, 10.146134], [4.04408, 2.81866, 9.847829], [1.916642, 6.898797, 9.241363], [4.062369, 5.353618, 8.973431], [1.913959, 2.297705, 8.356009], [4.042882, 0.796549, 8.093816], [1.925398, 4.811378, 7.484287], [4.023787, 3.322865, 7.129022], [1.942338, 0.275557, 6.642151], [4.071977, 5.939248, 6.439444], [1.831734, 2.817404, 5.752806], [4.082494, 1.137896, 5.412921], [7.049549, 2.474887, 15.394143], [9.079624, 0.77895, 15.726109], [7.054101, 4.813741, 16.428867], [9.171727, 3.321942, 16.635241], [6.98392, 0.271596, 17.122877], [9.15197, 5.933285, 17.464452], [7.006446, 2.796232, 18.079212], [9.13787, 1.29446, 18.337684], [7.027523, 5.391966, 18.960714], [9.148018, 3.845557, 19.233562], [7.008498, 0.776879, 19.83211], [7.443414, 6.401734, 0.167928], [5.305076, 3.331291, 0.772795], [7.425482, 1.783395, 1.036483], [5.318556, 5.876802, 1.668652], [7.446471, 4.385727, 1.917662], [5.298797, 1.245701, 2.536849], [7.472914, 6.91, 2.874253], [5.287432, 3.861414, 3.368506], [7.403797, 2.360893, 3.572059], [5.382233, 6.378407, 4.271838], [7.375826, 4.754647, 4.630716], [6.141022, 6.05021, 14.586315], [8.373735, 4.351165, 14.25255], [6.138573, 1.234314, 13.550169], [8.281818, 6.892282, 13.349114], [6.207532, 3.84271, 12.854847], [8.302732, 2.350275, 12.514216], [6.184101, 6.367827, 11.899509], [8.316444, 4.863491, 11.638626], [6.163963, 1.808769, 11.018266], [8.305518, 0.263081, 10.752203], [6.18105, 4.343619, 10.148535], [8.303722, 2.812937, 9.847787], [6.181471, 6.898853, 9.242818], [8.318814, 5.348306, 8.980454], [6.170326, 2.296831, 8.352242], [8.301791, 0.794381, 8.099369], [6.185012, 4.817469, 7.469059], [8.28021, 3.323325, 7.162474], [6.20351, 0.258138, 6.645759], [8.342337, 5.91763, 6.431953], [6.152438, 2.8171, 5.730503], [8.341126, 1.12258, 5.409989]]}, "relaxed_by_dft_angstrom": {"symbols": ["Ru", "Ru", "Ru", "Ru", "Ru", "Ru", "Ru", "Ru", "Ru", "Ru", "Ru", "Ru", "Ru", "Ru", "Ru", "Ru", "Ru", "Ru", "Ru", "Ru", "Ru", "Ru", "Ru", "Ru", "Ru", "Ru", "Ru", "Ru", "Ru", "Ru", "Ru", "Ru", "Ru", "Ru", "Ru", "Ru", "Ru", "Ru", "Ru", "Ru", "Ru", "Ru", "Ru", "Ru", "Ru", "Ru", "Ru", "Ru", "Ru", "Ru", "Ru", "Ru", "Ru", "Ru", "Ru", "Ru", "Ru", "Ru", "Ru", "Ru", "Ru", "Ru", "Ru", "Ru", "Ru", "V", "Ru", "Ru", "Ru", "Ru", "Ru", "Ru", "Ru", "Ru", "Ru", "Ru", "Ru", "Ru", "Ru", "Ru", "Ru", "Ru", "Ru", "Ru", "Ru", "Ru", "Ru", "Ru"], "cell": [[8.5232, 0.0, 0.0], [0.0, 7.153318, 0.0], [1.70464, 0.0, 19.963102]], "positions": [[2.782379, 2.476051, 15.397843], [4.81678, 0.776959, 15.726198], [2.795313, 4.815733, 16.430621], [4.907272, 3.320258, 16.630516], [2.72311, 0.274288, 17.124863], [4.889551, 5.934197, 17.467957], [2.745985, 2.798582, 18.084083], [4.875958, 1.296554, 18.339107], [2.765479, 5.395389, 18.961942], [4.884993, 3.850842, 19.22882], [2.748199, 0.778328, 19.83128], [3.183819, 6.401135, 0.168413], [1.043442, 3.33377, 0.778592], [3.161429, 1.785848, 1.044937], [1.049097, 5.877855, 1.664103], [3.184597, 4.382634, 1.923812], [1.03609, 1.246917, 2.538862], [3.204821, 6.904505, 2.857199], [1.006299, 3.862562, 3.389234], [3.136477, 2.363559, 3.578627], [1.124018, 6.392934, 4.262357], [3.145082, 4.702534, 4.598104], [1.881473, 6.046269, 14.585092], [4.11382, 4.347476, 14.252121], [1.880621, 1.229825, 13.551385], [4.021756, 6.888322, 13.347366], [1.945151, 3.840686, 12.858249], [4.041126, 2.348871, 12.511608], [1.923342, 6.365031, 11.897066], [4.053269, 4.86166, 11.640107], [1.90182, 1.806753, 11.019488], [4.045171, 0.26068, 10.749008], [1.923965, 4.340376, 10.146591], [4.043902, 2.814587, 9.84683], [1.917082, 6.895837, 9.240404], [4.064033, 5.348568, 8.977724], [1.916786, 2.287635, 8.359784], [4.04575, 0.78778, 8.094098], [1.92651, 4.808206, 7.488248], [4.025073, 3.318789, 7.130615], [1.945775, 0.270952, 6.63876], [4.088474, 5.928275, 6.439958], [1.829911, 2.821755, 5.75385], [4.065256, 1.135788, 5.417592], [7.046391, 2.475579, 15.395027], [9.080293, 0.779613, 15.725574], [7.05345, 4.815011, 16.429864], [9.169623, 3.321535, 16.634286], [6.984465, 0.273914, 17.12256], [9.150858, 5.935708, 17.461002], [7.005747, 2.797802, 18.080128], [9.137464, 1.296919, 18.338364], [7.028843, 5.395603, 18.959524], [9.14805, 3.848148, 19.232288], [7.006124, 0.779896, 19.832238], [7.44466, 6.405132, 0.168086], [5.306365, 3.334866, 0.77237], [7.424846, 1.78999, 1.036226], [5.31629, 5.878209, 1.663401], [7.441719, 4.389322, 1.916137], [5.302688, 1.254243, 2.537675], [7.464998, 6.907105, 2.858933], [5.287982, 3.867272, 3.371587], [7.407471, 2.362797, 3.582616], [5.374361, 6.385699, 4.271489], [7.35017, 4.785063, 4.626572], [6.144044, 6.048293, 14.584091], [8.374899, 4.349165, 14.251844], [6.138026, 1.230864, 13.550083], [8.283335, 6.889677, 13.348202], [6.208407, 3.841838, 12.855876], [8.303364, 2.347512, 12.518477], [6.184698, 6.363454, 11.898571], [8.316953, 4.862452, 11.637719], [6.162952, 1.805398, 11.01799], [8.307076, 0.260064, 10.751962], [6.181746, 4.339479, 10.149836], [8.303391, 2.805548, 9.846145], [6.181678, 6.896092, 9.243727], [8.322461, 5.344857, 8.979474], [6.169396, 2.290161, 8.351836], [8.300654, 0.786556, 8.09589], [6.18427, 4.808469, 7.482045], [8.284928, 3.317541, 7.183413], [6.205681, 0.256626, 6.638641], [8.348609, 5.905234, 6.419409], [6.156111, 2.823124, 5.72543], [8.343105, 1.125966, 5.415622]]}}, {"cell": "clean (11-22) twin boundary", "k_mesh": [5, 5, 2], "energy_eV": -471251.61963105586, "stress_GPa": [[1.8758, 0.0, -0.0], [0.0, 1.0378, 0.0626], [-0.0, 0.0626, -0.0302]], "total_site_moment_bohr_magnetons": 0.0, "start_made_by": "relaxation in the learned potential PET-OMat", "start_angstrom": {"symbols": ["Ru", "Ru", "Ru", "Ru", "Ru", "Ru", "Ru", "Ru", "Ru", "Ru", "Ru", "Ru", "Ru", "Ru", "Ru", "Ru", "Ru", "Ru", "Ru", "Ru", "Ru", "Ru", "Ru", "Ru", "Ru", "Ru", "Ru", "Ru", "Ru", "Ru", "Ru", "Ru", "Ru", "Ru", "Ru", "Ru", "Ru", "Ru", "Ru", "Ru", "Ru", "Ru", "Ru", "Ru", "Ru", "Ru", "Ru", "Ru", "Ru", "Ru", "Ru", "Ru", "Ru", "Ru", "Ru", "Ru", "Ru", "Ru", "Ru", "Ru", "Ru", "Ru", "Ru", "Ru", "Ru", "Ru", "Ru", "Ru", "Ru", "Ru", "Ru", "Ru", "Ru", "Ru", "Ru", "Ru", "Ru", "Ru", "Ru", "Ru"], "cell": [[4.682946, 5.046903, -0.0], [-4.682946, 5.046903, -0.0], [0.0, -1.429956, 23.09771]], "positions": [[1.936356, 5.600171, 18.012226], [-1.932537, 3.076719, 18.012226], [-0.398132, -0.16113, 19.093845], [0.40195, 2.362321, 19.093845], [1.94678, 4.169196, 20.263036], [-1.942961, 1.645745, 20.263036], [-0.384989, 3.447389, 21.38852], [0.388808, 0.923937, 21.38852], [-2.73082, 2.715819, 22.542495], [2.734638, 5.239271, 22.542495], [-0.389347, 8.474634, 0.574299], [0.393165, 5.951182, 0.574299], [1.956483, 2.696162, 1.728274], [-1.952665, 5.219613, 1.728274], [-0.394693, 7.021257, 2.853759], [-4.284434, 4.497806, 2.853759], [-2.739604, 6.30468, 4.02295], [2.743423, 3.781229, 4.02295], [-0.405117, 5.590282, 5.104569], [0.408935, 8.113734, 5.104569], [-0.401537, 6.307587, 16.762403], [0.405355, 3.784136, 16.762403], [1.936608, 5.595296, 15.511534], [2.750156, 3.071845, 15.511534], [-0.398147, 4.881123, 14.43096], [0.401965, 2.357672, 14.43096], [1.9464, 4.161735, 13.259635], [-1.942581, 1.638284, 13.259635], [-0.386938, 3.440941, 12.138965], [0.390757, 5.964393, 12.138965], [1.954535, 2.702609, 10.977829], [2.73223, 5.22606, 10.977829], [-0.395073, 1.981815, 9.85716], [0.398891, 4.505266, 9.85716], [1.943326, 6.30933, 8.685835], [2.743438, 3.785878, 8.685835], [-0.404865, 5.595157, 7.605261], [0.408683, 3.071705, 7.605261], [1.939936, 4.882866, 6.354392], [-1.936118, 7.406317, 6.354392], [-2.74659, 5.600171, 18.012226], [2.750408, 3.076719, 18.012226], [-0.398132, 4.885773, 19.093845], [0.40195, 7.409224, 19.093845], [-2.736166, 4.169196, 20.263036], [-1.942961, 6.692647, 20.263036], [4.297956, 3.447389, 21.38852], [0.388808, 5.97084, 21.38852], [1.952126, 2.715819, 22.542495], [-1.948308, 5.239271, 22.542495], [-0.389347, 3.427731, 0.574299], [0.393165, 0.904279, 0.574299], [1.956483, 7.743064, 1.728274], [2.730281, 5.219613, 1.728274], [-0.394693, 1.974354, 2.853759], [0.398511, 4.497806, 2.853759], [1.943341, 6.30468, 4.02295], [-1.939523, 3.781229, 4.02295], [-0.405117, 0.54338, 5.104569], [0.408935, 3.066831, 5.104569], [-0.401537, 1.260684, 16.762403], [-4.277591, 3.784136, 16.762403], [-2.746338, 5.595296, 15.511534], [-1.93279, 3.071845, 15.511534], [-0.398147, -0.16578, 14.43096], [0.401965, 7.404574, 14.43096], [-2.736546, 4.161735, 13.259635], [-1.942581, 6.685187, 13.259635], [-0.386938, 8.487844, 12.138965], [0.390757, 0.91749, 12.138965], [-2.728411, 2.702609, 10.977829], [-1.950716, 5.22606, 10.977829], [-0.395073, 7.028718, 9.85716], [-4.284054, 4.505266, 9.85716], [-2.73962, 6.30933, 8.685835], [-1.939508, 3.785878, 8.685835], [-0.404865, 0.548254, 7.605261], [0.408683, 8.118608, 7.605261], [-2.743009, 4.882866, 6.354392], [-1.936118, 2.359414, 6.354392]]}, "relaxed_by_dft_angstrom": {"symbols": ["Ru", "Ru", "Ru", "Ru", "Ru", "Ru", "Ru", "Ru", "Ru", "Ru", "Ru", "Ru", "Ru", "Ru", "Ru", "Ru", "Ru", "Ru", "Ru", "Ru", "Ru", "Ru", "Ru", "Ru", "Ru", "Ru", "Ru", "Ru", "Ru", "Ru", "Ru", "Ru", "Ru", "Ru", "Ru", "Ru", "Ru", "Ru", "Ru", "Ru", "Ru", "Ru", "Ru", "Ru", "Ru", "Ru", "Ru", "Ru", "Ru", "Ru", "Ru", "Ru", "Ru", "Ru", "Ru", "Ru", "Ru", "Ru", "Ru", "Ru", "Ru", "Ru", "Ru", "Ru", "Ru", "Ru", "Ru", "Ru", "Ru", "Ru", "Ru", "Ru", "Ru", "Ru", "Ru", "Ru", "Ru", "Ru", "Ru", "Ru"], "cell": [[4.682946, 5.046903, 0.0], [-4.682946, 5.046903, 0.0], [0.0, -1.429956, 23.09771]], "positions": [[1.939258, 5.599033, 18.01309], [-1.93544, 3.075581, 18.01309], [-0.406529, -0.155664, 19.085657], [0.410347, 2.367787, 19.085657], [1.948109, 4.169616, 20.267463], [-1.94429, 1.646165, 20.267463], [-0.388038, 3.449269, 21.385978], [0.391856, 0.925818, 21.385978], [-2.73107, 2.711311, 22.546359], [2.734889, 5.234763, 22.546359], [-0.389597, 8.479142, 0.570435], [0.393416, 5.95569, 0.570435], [1.953435, 2.694281, 1.730817], [-1.949617, 5.217732, 1.730817], [-0.393364, 7.020837, 2.849332], [-4.285763, 4.497385, 2.849332], [-2.748002, 6.299214, 4.031138], [2.75182, 3.775763, 4.031138], [-0.402215, 5.59142, 5.103704], [0.406033, 8.114872, 5.103704], [-0.407131, 6.328487, 16.761617], [0.41095, 3.805036, 16.761617], [1.941139, 5.592477, 15.512982], [2.745625, 3.069026, 15.512982], [-0.407214, 4.881771, 14.439165], [0.411032, 2.35832, 14.439165], [1.949992, 4.158378, 13.253565], [-1.946174, 1.634926, 13.253565], [-0.389799, 3.446224, 12.144681], [0.393618, 5.969675, 12.144681], [1.951674, 2.697327, 10.972114], [2.735091, 5.220778, 10.972114], [-0.391481, 1.985172, 9.86323], [0.395299, 4.508624, 9.86323], [1.934259, 6.308682, 8.67763], [2.752505, 3.78523, 8.67763], [-0.400334, 5.597976, 7.603812], [0.404152, 3.074524, 7.603812], [1.934342, 4.861966, 6.355178], [-1.930523, 7.385417, 6.355178], [-2.743688, 5.599033, 18.01309], [2.747506, 3.075581, 18.01309], [-0.406529, 4.891239, 19.085657], [0.410347, 7.41469, 19.085657], [-2.734837, 4.169616, 20.267463], [-1.94429, 6.693068, 20.267463], [4.294908, 3.449269, 21.385978], [0.391856, 5.972721, 21.385978], [1.951876, 2.711311, 22.546359], [-1.948057, 5.234763, 22.546359], [-0.389597, 3.432239, 0.570435], [0.393416, 0.908787, 0.570435], [1.953435, 7.741184, 1.730817], [2.733329, 5.217732, 1.730817], [-0.393364, 1.973934, 2.849332], [0.397183, 4.497385, 2.849332], [1.934944, 6.299214, 4.031138], [-1.931126, 3.775763, 4.031138], [-0.402215, 0.544517, 5.103704], [0.406033, 3.067969, 5.103704], [-0.407131, 1.281584, 16.761617], [-4.271996, 3.805036, 16.761617], [-2.741807, 5.592477, 15.512982], [-1.937321, 3.069026, 15.512982], [-0.407214, -0.165132, 14.439165], [0.411032, 7.405223, 14.439165], [-2.732954, 4.158378, 13.253565], [-1.946174, 6.681829, 13.253565], [-0.389799, 8.493127, 12.144681], [0.393618, 0.922772, 12.144681], [-2.731272, 2.697327, 10.972114], [-1.947855, 5.220778, 10.972114], [-0.391481, 7.032075, 9.86323], [-4.287647, 4.508624, 9.86323], [-2.748687, 6.308682, 8.67763], [-1.930441, 3.78523, 8.67763], [-0.400334, 0.551073, 7.603812], [0.404152, 8.121427, 7.603812], [-2.748604, 4.861966, 6.355178], [-1.930523, 2.338514, 6.355178]]}}, {"cell": "(11-22) twin boundary with one V", "site": "in place of one Ru, 0.0 Å from site 1, with like sites only 2.50 Å apart, 11 neighbours at 2.44–2.77 Å and the next at 3.60", "energy_from_the_grain_eV": -0.031, "dft_version": "0.2.0", "k_mesh": [5, 5, 2], "energy_eV": -468278.7931017746, "stress_GPa": [[1.9718, -0.012, -0.0505], [-0.012, 1.0716, 0.0554], [-0.0505, 0.0554, 0.325]], "total_site_moment_bohr_magnetons": 0.0, "start_made_by": "relaxation in the learned potential PET-OMat", "start_angstrom": {"symbols": ["Ru", "Ru", "Ru", "Ru", "Ru", "Ru", "Ru", "Ru", "Ru", "Ru", "Ru", "Ru", "Ru", "Ru", "Ru", "Ru", "Ru", "Ru", "Ru", "Ru", "Ru", "Ru", "Ru", "Ru", "Ru", "Ru", "Ru", "Ru", "Ru", "Ru", "Ru", "Ru", "Ru", "Ru", "Ru", "Ru", "Ru", "Ru", "Ru", "Ru", "Ru", "Ru", "Ru", "Ru", "Ru", "Ru", "Ru", "Ru", "Ru", "Ru", "Ru", "Ru", "Ru", "Ru", "Ru", "Ru", "Ru", "Ru", "Ru", "Ru", "Ru", "Ru", "Ru", "Ru", "Ru", "Ru", "Ru", "Ru", "Ru", "Ru", "Ru", "Ru", "Ru", "Ru", "Ru", "Ru", "V", "Ru", "Ru", "Ru"], "cell": [[4.682946, 5.046903, 0.0], [-4.682946, 5.046903, 0.0], [0.0, -1.429956, 23.09771]], "positions": [[1.941935, 5.601028, 18.017505], [-1.931286, 3.077884, 18.016883], [-0.403374, -0.153078, 19.09165], [0.413414, 2.369517, 19.090239], [1.950758, 4.171305, 20.273138], [-1.941623, 1.648395, 20.272919], [-0.386294, 3.451479, 21.392198], [0.393537, 0.927932, 21.393354], [-2.728152, 2.712972, 22.553034], [2.736439, 5.235813, 22.553314], [-0.388396, 8.480786, 0.578256], [0.39426, 5.956234, 0.578395], [1.955257, 2.695994, 1.739902], [-1.949057, 5.219975, 1.739939], [-0.391992, 7.022585, 2.859494], [-4.28455, 4.496057, 2.858327], [-2.748688, 6.298597, 4.042238], [2.752524, 3.778322, 4.041481], [-0.400768, 5.595596, 5.109642], [0.406759, 8.124039, 5.11606], [-0.403307, 6.330727, 16.766349], [0.414961, 3.806285, 16.764234], [1.945589, 5.594208, 15.515519], [2.750918, 3.071007, 15.516611], [-0.40242, 4.88279, 14.437633], [0.415974, 2.359626, 14.443355], [1.955739, 4.161772, 13.254752], [-1.939674, 1.637164, 13.255263], [-0.38179, 3.450336, 12.14621], [0.399366, 5.972918, 12.145004], [1.963824, 2.696788, 10.97232], [2.741982, 5.224727, 10.967087], [-0.396072, 1.990268, 9.872659], [0.404798, 4.510695, 9.866049], [1.957961, 6.312596, 8.683818], [2.765666, 3.798619, 8.667421], [-0.398704, 5.594233, 7.609156], [0.400294, 3.054001, 7.60977], [1.923224, 4.853996, 6.343759], [-1.927911, 7.38777, 6.367332], [-2.740783, 5.60121, 18.017572], [2.751584, 3.078249, 18.017336], [-0.403377, 4.893765, 19.091386], [0.413313, 7.416495, 19.090215], [-2.732243, 4.171429, 20.273168], [-1.941898, 6.695139, 20.272959], [4.297032, 3.450809, 21.392516], [0.394169, 5.974393, 21.392449], [1.9538, 2.713132, 22.553684], [-1.945857, 5.236964, 22.553336], [-0.387282, 3.431224, 0.582019], [0.396095, 0.909595, 0.577015], [1.951211, 7.743588, 1.737608], [2.734382, 5.220767, 1.739493], [-0.392831, 1.976133, 2.853864], [0.399949, 4.497584, 2.860048], [1.935941, 6.301232, 4.043842], [-1.930811, 3.77637, 4.027623], [-0.406832, 0.542192, 5.151934], [0.396718, 3.059458, 5.116797], [-0.403461, 1.283248, 16.765522], [-4.26767, 3.806345, 16.76515], [-2.736194, 5.594429, 15.515821], [-1.932681, 3.070687, 15.515378], [-0.40196, -0.16276, 14.440319], [0.415823, 7.406021, 14.443065], [-2.729331, 4.160567, 13.255791], [-1.940585, 6.684421, 13.252441], [-0.386386, 8.49516, 12.149299], [0.40071, 0.925429, 12.147583], [-2.728371, 2.697835, 10.972051], [-1.939515, 5.221996, 10.975465], [-0.383872, 7.045118, 9.858052], [-4.289385, 4.518848, 9.850276], [-2.729887, 6.303549, 8.681712], [-1.925101, 3.787463, 8.678013], [-0.377208, 0.560543, 7.587963], [0.422416, 8.124451, 7.610143], [-2.744409, 4.871611, 6.367842], [-1.929441, 2.337492, 6.364533]]}, "relaxed_by_dft_angstrom": {"symbols": ["Ru", "Ru", "Ru", "Ru", "Ru", "Ru", "Ru", "Ru", "Ru", "Ru", "Ru", "Ru", "Ru", "Ru", "Ru", "Ru", "Ru", "Ru", "Ru", "Ru", "Ru", "Ru", "Ru", "Ru", "Ru", "Ru", "Ru", "Ru", "Ru", "Ru", "Ru", "Ru", "Ru", "Ru", "Ru", "Ru", "Ru", "Ru", "Ru", "Ru", "Ru", "Ru", "Ru", "Ru", "Ru", "Ru", "Ru", "Ru", "Ru", "Ru", "Ru", "Ru", "Ru", "Ru", "Ru", "Ru", "Ru", "Ru", "Ru", "Ru", "Ru", "Ru", "Ru", "Ru", "Ru", "Ru", "Ru", "Ru", "Ru", "Ru", "Ru", "Ru", "Ru", "Ru", "Ru", "Ru", "V", "Ru", "Ru", "Ru"], "cell": [[4.682946, 5.046903, 0.0], [-4.682946, 5.046903, 0.0], [0.0, -1.429956, 23.09771]], "positions": [[1.942078, 5.600347, 18.015893], [-1.9327, 3.076891, 18.017158], [-0.40382, -0.153748, 19.091755], [0.414391, 2.369644, 19.09083], [1.952045, 4.17034, 20.274117], [-1.943502, 1.647145, 20.273395], [-0.386074, 3.450902, 21.390619], [0.393361, 0.926541, 21.393142], [-2.727897, 2.713432, 22.554389], [2.7363, 5.235207, 22.553928], [-0.387823, 8.480131, 0.576687], [0.3935, 5.956499, 0.579036], [1.95509, 2.695464, 1.739351], [-1.948013, 5.21984, 1.740179], [-0.39067, 7.023303, 2.858092], [-4.283355, 4.499481, 2.861], [-2.745156, 6.301068, 4.041145], [2.750267, 3.776467, 4.038401], [-0.397906, 5.590068, 5.107662], [0.405763, 8.119445, 5.120912], [-0.402228, 6.331295, 16.767379], [0.412845, 3.806304, 16.76444], [1.946536, 5.593753, 15.516452], [2.751393, 3.071029, 15.51608], [-0.403142, 4.882342, 14.436808], [0.41594, 2.362044, 14.44263], [1.9547, 4.160054, 13.254472], [-1.939457, 1.636763, 13.255496], [-0.379865, 3.453843, 12.144657], [0.397234, 5.973898, 12.1443], [1.964761, 2.699205, 10.974188], [2.743468, 5.231611, 10.96588], [-0.397413, 1.989142, 9.869887], [0.409699, 4.511934, 9.865743], [1.960362, 6.311909, 8.685881], [2.765416, 3.794195, 8.672398], [-0.398008, 5.588144, 7.60187], [0.400887, 3.060187, 7.608921], [1.938274, 4.856986, 6.348538], [-1.919616, 7.387202, 6.370759], [-2.739992, 5.600827, 18.015874], [2.750527, 3.078, 18.017207], [-0.40413, 4.892273, 19.091214], [0.413221, 7.415935, 19.090913], [-2.73197, 4.170188, 20.273679], [-1.943376, 6.694147, 20.273085], [4.29706, 3.450751, 21.392555], [0.39517, 5.973309, 21.392], [1.953373, 2.711515, 22.553799], [-1.945679, 5.235657, 22.552812], [-0.385902, 3.429534, 0.582315], [0.395371, 0.908186, 0.578501], [1.948433, 7.745497, 1.738195], [2.736641, 5.221146, 1.742443], [-0.392142, 1.977485, 2.853575], [0.401193, 4.499626, 2.859083], [1.935068, 6.301033, 4.047156], [-1.932636, 3.773458, 4.027484], [-0.409602, 0.539686, 5.146129], [0.397043, 3.062176, 5.122705], [-0.403088, 1.283083, 16.765418], [-4.268342, 3.806201, 16.766294], [-2.737454, 5.594938, 15.515654], [-1.932303, 3.071586, 15.514344], [-0.402504, -0.160622, 14.4425], [0.415987, 7.40763, 14.445145], [-2.727811, 4.160841, 13.255338], [-1.941695, 6.684805, 13.250218], [-0.386903, 8.49311, 12.14878], [0.399607, 0.922142, 12.148548], [-2.728691, 2.697151, 10.969872], [-1.94231, 5.225199, 10.975434], [-0.386616, 7.046841, 9.854363], [-4.29482, 4.523077, 9.845588], [-2.728846, 6.306689, 8.682492], [-1.923826, 3.790721, 8.671734], [-0.379518, 0.55259, 7.588133], [0.422426, 8.114521, 7.615242], [-2.758423, 4.878972, 6.366556], [-1.933312, 2.343927, 6.366711]]}}, {"cell": "(11-22) twin boundary with one V", "site": "in place of one Ru, 0.0 Å from site 4, with like sites only 2.63 Å apart, 12 neighbours at 2.61–2.72 Å and the next at 3.71", "energy_from_the_grain_eV": -0.022, "dft_version": "0.2.0", "k_mesh": [5, 5, 2], "energy_eV": -468278.78543826274, "stress_GPa": [[2.0089, 0.0085, 0.0052], [0.0085, 1.1481, 0.0533], [0.0052, 0.0533, 0.1187]], "total_site_moment_bohr_magnetons": 0.0, "start_made_by": "relaxation in the learned potential PET-OMat", "start_angstrom": {"symbols": ["Ru", "Ru", "Ru", "Ru", "Ru", "Ru", "Ru", "Ru", "Ru", "Ru", "Ru", "Ru", "Ru", "Ru", "Ru", "Ru", "Ru", "Ru", "Ru", "Ru", "Ru", "Ru", "Ru", "Ru", "Ru", "Ru", "Ru", "Ru", "Ru", "Ru", "Ru", "Ru", "Ru", "Ru", "Ru", "Ru", "Ru", "Ru", "Ru", "Ru", "Ru", "Ru", "Ru", "Ru", "Ru", "Ru", "Ru", "Ru", "Ru", "Ru", "Ru", "Ru", "Ru", "Ru", "Ru", "Ru", "Ru", "Ru", "Ru", "Ru", "Ru", "Ru", "Ru", "Ru", "Ru", "Ru", "Ru", "Ru", "Ru", "Ru", "Ru", "V", "Ru", "Ru", "Ru", "Ru", "Ru", "Ru", "Ru", "Ru"], "cell": [[4.682946, 5.046903, 0.0], [-4.682946, 5.046903, 0.0], [0.0, -1.429956, 23.09771]], "positions": [[1.941726, 5.602526, 18.017217], [-1.931106, 3.079435, 18.016751], [-0.402949, -0.152286, 19.090185], [0.413999, 2.370816, 19.088591], [1.951992, 4.172775, 20.27139], [-1.940381, 1.649447, 20.271374], [-0.384272, 3.452562, 21.390714], [0.39548, 0.929352, 21.39067], [-2.72693, 2.714732, 22.551324], [2.738684, 5.238197, 22.551234], [-0.385478, 8.482427, 0.576114], [0.397445, 5.958798, 0.575869], [1.957676, 2.69772, 1.736745], [-1.945591, 5.220856, 1.736461], [-0.388464, 7.023775, 2.856229], [-4.282041, 4.500002, 2.855452], [-2.744031, 6.302401, 4.036064], [2.755657, 3.77859, 4.037461], [-0.396924, 5.592778, 5.110011], [0.408262, 8.118048, 5.114047], [-0.40424, 6.330236, 16.764678], [0.414304, 3.807322, 16.764445], [1.945631, 5.594128, 15.51665], [2.747185, 3.067275, 15.515046], [-0.404967, 4.883641, 14.436678], [0.412113, 2.354858, 14.445306], [1.95248, 4.160721, 13.258441], [-1.942979, 1.646067, 13.249615], [-0.393452, 3.452218, 12.145099], [0.389726, 5.973177, 12.158301], [1.958023, 2.688754, 10.975605], [2.739475, 5.220846, 10.977359], [-0.388953, 1.984388, 9.872406], [0.389375, 4.506944, 9.860454], [1.939575, 6.307539, 8.682625], [2.756895, 3.774379, 8.692085], [-0.395023, 5.598059, 7.612363], [0.412525, 3.074338, 7.611419], [1.938587, 4.862155, 6.360639], [-1.923553, 7.386491, 6.354446], [-2.740139, 5.602462, 18.016303], [2.752163, 3.080501, 18.014389], [-0.402843, 4.894707, 19.090476], [0.413277, 7.417666, 19.089006], [-2.731245, 4.172916, 20.271593], [-1.940534, 6.696542, 20.271294], [4.298509, 3.452594, 21.390652], [0.39555, 5.976207, 21.39087], [1.955965, 2.714681, 22.551317], [-1.944125, 5.238201, 22.551085], [-0.385402, 3.435313, 0.575928], [0.397489, 0.911884, 0.575816], [1.957362, 7.744633, 1.736924], [2.737199, 5.221204, 1.736408], [-0.389195, 1.9769, 2.855791], [0.401499, 4.500368, 2.854738], [1.939494, 6.303365, 4.039566], [-1.92724, 3.778919, 4.036525], [-0.396897, 0.546889, 5.111297], [0.410218, 3.07087, 5.111091], [-0.405179, 1.284244, 16.762302], [-4.268349, 3.806683, 16.765451], [-2.73912, 5.59339, 15.5168], [-1.933854, 3.070096, 15.519659], [-0.405862, -0.165328, 14.441638], [0.41424, 7.400567, 14.442265], [-2.724957, 4.160404, 13.247414], [-1.934636, 6.684398, 13.254476], [-0.387537, 8.495316, 12.146492], [0.392761, 0.914313, 12.143924], [-2.72265, 2.706773, 10.978774], [-1.941891, 5.221995, 10.974017], [-0.397838, 7.022468, 9.871595], [-4.286495, 4.51789, 9.877491], [-2.740704, 6.307208, 8.692712], [-1.916534, 3.784775, 8.6826], [-0.396507, 0.5511, 7.613527], [0.406542, 8.123381, 7.612127], [-2.744026, 4.863589, 6.359209], [-1.9271, 2.337574, 6.362453]]}, "relaxed_by_dft_angstrom": {"symbols": ["Ru", "Ru", "Ru", "Ru", "Ru", "Ru", "Ru", "Ru", "Ru", "Ru", "Ru", "Ru", "Ru", "Ru", "Ru", "Ru", "Ru", "Ru", "Ru", "Ru", "Ru", "Ru", "Ru", "Ru", "Ru", "Ru", "Ru", "Ru", "Ru", "Ru", "Ru", "Ru", "Ru", "Ru", "Ru", "Ru", "Ru", "Ru", "Ru", "Ru", "Ru", "Ru", "Ru", "Ru", "Ru", "Ru", "Ru", "Ru", "Ru", "Ru", "Ru", "Ru", "Ru", "Ru", "Ru", "Ru", "Ru", "Ru", "Ru", "Ru", "Ru", "Ru", "Ru", "Ru", "Ru", "Ru", "Ru", "Ru", "Ru", "Ru", "Ru", "V", "Ru", "Ru", "Ru", "Ru", "Ru", "Ru", "Ru", "Ru"], "cell": [[4.682946, 5.046903, 0.0], [-4.682946, 5.046903, 0.0], [0.0, -1.429956, 23.09771]], "positions": [[1.94321, 5.599893, 18.017825], [-1.930596, 3.078724, 18.019656], [-0.401276, -0.154192, 19.089968], [0.414734, 2.369421, 19.090772], [1.95459, 4.169741, 20.271975], [-1.940589, 1.646453, 20.271783], [-0.383092, 3.45125, 21.391491], [0.396779, 0.927532, 21.389751], [-2.726034, 2.712439, 22.550902], [2.739394, 5.236647, 22.551815], [-0.384791, 8.480459, 0.57652], [0.397973, 5.95689, 0.576445], [1.957482, 2.695567, 1.73627], [-1.945024, 5.218496, 1.736262], [-0.386235, 7.022113, 2.855612], [-4.28209, 4.498986, 2.855539], [-2.742106, 6.300349, 4.034968], [2.756564, 3.776034, 4.034907], [-0.399715, 5.589436, 5.11236], [0.406071, 8.11608, 5.114783], [-0.401957, 6.330743, 16.766022], [0.413004, 3.806039, 16.764667], [1.94462, 5.598661, 15.519158], [2.746703, 3.07257, 15.514702], [-0.405263, 4.889568, 14.434373], [0.410086, 2.359624, 14.449098], [1.949413, 4.159971, 13.255797], [-1.942512, 1.651465, 13.248653], [-0.396511, 3.450766, 12.145809], [0.386275, 5.973714, 12.158101], [1.958279, 2.688836, 10.975622], [2.744593, 5.223264, 10.977146], [-0.389425, 1.987751, 9.8712], [0.38726, 4.514165, 9.861963], [1.93511, 6.308254, 8.684442], [2.756197, 3.772175, 8.692485], [-0.397448, 5.598828, 7.615128], [0.40658, 3.080508, 7.61208], [1.939729, 4.862676, 6.357991], [-1.925288, 7.386913, 6.351559], [-2.736129, 5.602621, 18.013984], [2.75258, 3.07991, 18.014299], [-0.402016, 4.893362, 19.091108], [0.414307, 7.416518, 19.089862], [-2.729798, 4.17125, 20.272306], [-1.940895, 6.694037, 20.272847], [4.2998, 3.450682, 21.390245], [0.397013, 5.974065, 21.39069], [1.956739, 2.713177, 22.551617], [-1.943894, 5.236605, 22.551804], [-0.384066, 3.432781, 0.574797], [0.398343, 0.909606, 0.57598], [1.957945, 7.74272, 1.737199], [2.737495, 5.219803, 1.737184], [-0.388372, 1.975528, 2.854736], [0.40083, 4.498455, 2.855105], [1.938845, 6.301463, 4.040077], [-1.926293, 3.775148, 4.035482], [-0.396969, 0.544421, 5.112175], [0.413422, 3.06717, 5.109256], [-0.405592, 1.285305, 16.761642], [-4.267842, 3.805355, 16.768567], [-2.741445, 5.595568, 15.517657], [-1.931628, 3.072141, 15.520687], [-0.403452, -0.160435, 14.444189], [0.412321, 7.400191, 14.44062], [-2.72286, 4.15965, 13.244429], [-1.935326, 6.683396, 13.248921], [-0.387409, 8.498007, 12.14606], [0.39372, 0.912772, 12.144189], [-2.724376, 2.712282, 10.981921], [-1.945293, 5.22876, 10.968014], [-0.402269, 7.025969, 9.871147], [-4.283589, 4.52581, 9.878776], [-2.740145, 6.310296, 8.691865], [-1.920797, 3.787711, 8.685294], [-0.395624, 0.550921, 7.613732], [0.407617, 8.124075, 7.609875], [-2.744815, 4.862859, 6.357423], [-1.927885, 2.335381, 6.362194]]}}, {"cell": "(11-22) twin boundary with one V", "site": "in place of one Ru, 0.0 Å from site 2, with like sites only 2.65 Å apart, 12 neighbours at 2.58–2.73 Å and the next at 3.75", "energy_from_the_grain_eV": -0.004, "dft_version": "0.2.0", "k_mesh": [5, 5, 2], "energy_eV": -468278.7666616824, "stress_GPa": [[2.0059, 0.066, -0.0173], [0.066, 1.1055, 0.1182], [-0.0173, 0.1182, 0.1361]], "total_site_moment_bohr_magnetons": 0.0, "start_made_by": "relaxation in the learned potential PET-OMat", "start_angstrom": {"symbols": ["Ru", "Ru", "Ru", "Ru", "Ru", "Ru", "Ru", "Ru", "Ru", "Ru", "Ru", "Ru", "Ru", "Ru", "Ru", "Ru", "Ru", "Ru", "Ru", "Ru", "Ru", "Ru", "Ru", "Ru", "Ru", "Ru", "Ru", "Ru", "Ru", "Ru", "Ru", "Ru", "Ru", "Ru", "Ru", "Ru", "Ru", "Ru", "Ru", "Ru", "Ru", "Ru", "Ru", "Ru", "Ru", "Ru", "Ru", "Ru", "Ru", "Ru", "Ru", "Ru", "Ru", "Ru", "Ru", "Ru", "Ru", "Ru", "Ru", "Ru", "Ru", "Ru", "Ru", "Ru", "V", "Ru", "Ru", "Ru", "Ru", "Ru", "Ru", "Ru", "Ru", "Ru", "Ru", "Ru", "Ru", "Ru", "Ru", "Ru"], "cell": [[4.682946, 5.046903, 0.0], [-4.682946, 5.046903, 0.0], [0.0, -1.429956, 23.09771]], "positions": [[1.948436, 5.602199, 18.011893], [-1.925046, 3.082545, 18.019856], [-0.403265, -0.151208, 19.091981], [0.41399, 2.372513, 19.089187], [1.951607, 4.172772, 20.270279], [-1.939774, 1.651542, 20.270676], [-0.383761, 3.453858, 21.390635], [0.396072, 0.929487, 21.390432], [-2.726583, 2.715721, 22.550217], [2.738542, 5.238756, 22.550329], [-0.385076, 8.482554, 0.574947], [0.397639, 5.958915, 0.575613], [1.957212, 2.698032, 1.735801], [-1.94592, 5.221478, 1.73563], [-0.389651, 7.024525, 2.854584], [-4.282011, 4.500792, 2.854037], [-2.744502, 6.302383, 4.036662], [2.755408, 3.779181, 4.036608], [-0.397613, 5.595002, 5.109299], [0.409565, 8.117993, 5.10964], [-0.409267, 6.334247, 16.758013], [0.412832, 3.807264, 16.766695], [1.951495, 5.595095, 15.519885], [2.761971, 3.080994, 15.508009], [-0.404975, 4.883561, 14.44249], [0.409666, 2.354035, 14.437618], [1.962235, 4.156122, 13.251219], [-1.937794, 1.628457, 13.262064], [-0.387277, 3.437197, 12.155928], [0.396198, 5.967925, 12.149012], [1.954283, 2.701465, 10.97764], [2.739619, 5.219746, 10.982969], [-0.39001, 1.986352, 9.865744], [0.398038, 4.507509, 9.870706], [1.937932, 6.308429, 8.684199], [2.757004, 3.785107, 8.684172], [-0.396638, 5.598425, 7.612573], [0.408012, 3.075457, 7.608907], [1.937624, 4.863942, 6.361343], [-1.92707, 7.386492, 6.361633], [-2.746946, 5.600951, 18.012266], [2.756756, 3.082171, 18.012078], [-0.40193, 4.894801, 19.092588], [0.415165, 7.416044, 19.088945], [-2.731394, 4.173734, 20.271451], [-1.940095, 6.696454, 20.269388], [4.298236, 3.452827, 21.390958], [0.396176, 5.977747, 21.388335], [1.95601, 2.71527, 22.550166], [-1.944001, 5.239038, 22.550207], [-0.385717, 3.435818, 0.575275], [0.39737, 0.912523, 0.574728], [1.957257, 7.744848, 1.735951], [2.737119, 5.221225, 1.735601], [-0.389523, 1.977292, 2.854545], [0.400726, 4.500899, 2.854188], [1.938568, 6.302411, 4.036568], [-1.92733, 3.779199, 4.036817], [-0.39762, 0.547532, 5.108945], [0.409016, 3.071138, 5.109451], [-0.407579, 1.279716, 16.765152], [-4.265464, 3.798107, 16.767771], [-2.746199, 5.582712, 15.509105], [-1.934194, 3.068696, 15.511994], [-0.404153, -0.174404, 14.452664], [0.407004, 7.413843, 14.447938], [-2.728816, 4.164703, 13.262802], [-1.944504, 6.679934, 13.263813], [-0.395032, 8.493007, 12.152269], [0.391746, 0.919519, 12.159067], [-2.725217, 2.699871, 10.97697], [-1.943739, 5.220649, 10.977254], [-0.387581, 7.031308, 9.86891], [-4.283241, 4.507361, 9.870136], [-2.74635, 6.309172, 8.682362], [-1.92724, 3.784578, 8.686703], [-0.396644, 0.551041, 7.610703], [0.408144, 8.122565, 7.608385], [-2.744225, 4.86383, 6.361383], [-1.926802, 2.33915, 6.360602]]}, "relaxed_by_dft_angstrom": {"symbols": ["Ru", "Ru", "Ru", "Ru", "Ru", "Ru", "Ru", "Ru", "Ru", "Ru", "Ru", "Ru", "Ru", "Ru", "Ru", "Ru", "Ru", "Ru", "Ru", "Ru", "Ru", "Ru", "Ru", "Ru", "Ru", "Ru", "Ru", "Ru", "Ru", "Ru", "Ru", "Ru", "Ru", "Ru", "Ru", "Ru", "Ru", "Ru", "Ru", "Ru", "Ru", "Ru", "Ru", "Ru", "Ru", "Ru", "Ru", "Ru", "Ru", "Ru", "Ru", "Ru", "Ru", "Ru", "Ru", "Ru", "Ru", "Ru", "Ru", "Ru", "Ru", "Ru", "Ru", "Ru", "V", "Ru", "Ru", "Ru", "Ru", "Ru", "Ru", "Ru", "Ru", "Ru", "Ru", "Ru", "Ru", "Ru", "Ru", "Ru"], "cell": [[4.682946, 5.046903, 0.0], [-4.682946, 5.046903, 0.0], [0.0, -1.429956, 23.09771]], "positions": [[1.953559, 5.600715, 18.016017], [-1.926807, 3.080434, 18.020366], [-0.40088, -0.153951, 19.092156], [0.414765, 2.369584, 19.082597], [1.952954, 4.166275, 20.269262], [-1.940103, 1.64552, 20.272775], [-0.382406, 3.452633, 21.3896], [0.398517, 0.926088, 21.388865], [-2.725872, 2.713402, 22.549059], [2.738436, 5.237732, 22.550373], [-0.38474, 8.481617, 0.573712], [0.397941, 5.957278, 0.574974], [1.95743, 2.697044, 1.735258], [-1.945014, 5.220367, 1.735174], [-0.387931, 7.024491, 2.854388], [-4.282182, 4.50066, 2.853353], [-2.744282, 6.301929, 4.036368], [2.756372, 3.778183, 4.034521], [-0.397389, 5.595015, 5.109826], [0.409763, 8.1179, 5.109828], [-0.406844, 6.341209, 16.758826], [0.415353, 3.811165, 16.764361], [1.94665, 5.605443, 15.526892], [2.765696, 3.088908, 15.501745], [-0.413749, 4.879532, 14.444086], [0.405948, 2.347911, 14.43842], [1.965293, 4.160963, 13.25213], [-1.933011, 1.631152, 13.267367], [-0.387568, 3.429803, 12.157078], [0.396567, 5.967363, 12.150216], [1.956287, 2.707577, 10.981701], [2.738233, 5.219374, 10.985684], [-0.392881, 1.989363, 9.865628], [0.397013, 4.508386, 9.871471], [1.936734, 6.310825, 8.683896], [2.756759, 3.787452, 8.682338], [-0.399578, 5.596996, 7.61425], [0.408845, 3.075322, 7.608468], [1.938291, 4.864748, 6.359979], [-1.927718, 7.38789, 6.362673], [-2.742898, 5.595757, 18.007594], [2.755398, 3.079148, 18.011729], [-0.401228, 4.891955, 19.095468], [0.415648, 7.414014, 19.088912], [-2.729922, 4.170596, 20.272828], [-1.941209, 6.691712, 20.267584], [4.298445, 3.450298, 21.389601], [0.398386, 5.975069, 21.386984], [1.956565, 2.713319, 22.549582], [-1.943711, 5.237533, 22.550451], [-0.385281, 3.433674, 0.574214], [0.397585, 0.911201, 0.574127], [1.957667, 7.743936, 1.735851], [2.737325, 5.219879, 1.73596], [-0.388379, 1.976668, 2.853614], [0.400316, 4.500999, 2.853972], [1.938609, 6.301723, 4.036557], [-1.926564, 3.778366, 4.036332], [-0.398462, 0.546234, 5.108404], [0.408956, 3.070758, 5.109041], [-0.405561, 1.285426, 16.760123], [-4.275517, 3.80329, 16.761114], [-2.740235, 5.592159, 15.512377], [-1.939684, 3.075767, 15.520067], [-0.399078, -0.165455, 14.442292], [0.407188, 7.404865, 14.446833], [-2.733694, 4.170618, 13.27032], [-1.945741, 6.683352, 13.264499], [-0.395071, 8.49664, 12.156693], [0.389197, 0.918844, 12.158096], [-2.72468, 2.702256, 10.975934], [-1.946812, 5.223127, 10.980993], [-0.388505, 7.025689, 9.868192], [-4.284871, 4.509954, 9.869602], [-2.745484, 6.307755, 8.682474], [-1.927245, 3.782881, 8.690525], [-0.397354, 0.549922, 7.608402], [0.405407, 8.123359, 7.607544], [-2.743566, 4.865164, 6.36206], [-1.927484, 2.341389, 6.360934]]}}, {"cell": "clean Σ7(0001) twist boundary", "k_mesh": [5, 5, 1], "energy_eV": -494812.4085025816, "stress_GPa": [[0.6578, 0.0154, 0.0758], [0.0154, 0.58, 0.4806], [0.0758, 0.4806, -0.583]], "total_site_moment_bohr_magnetons": 0.0, "start_made_by": "relaxation in the learned potential PET-OMat", "start_angstrom": {"symbols": ["Ru", "Ru", "Ru", "Ru", "Ru", "Ru", "Ru", "Ru", "Ru", "Ru", "Ru", "Ru", "Ru", "Ru", "Ru", "Ru", "Ru", "Ru", "Ru", "Ru", "Ru", "Ru", "Ru", "Ru", "Ru", "Ru", "Ru", "Ru", "Ru", "Ru", "Ru", "Ru", "Ru", "Ru", "Ru", "Ru", "Ru", "Ru", "Ru", "Ru", "Ru", "Ru", "Ru", "Ru", "Ru", "Ru", "Ru", "Ru", "Ru", "Ru", "Ru", "Ru", "Ru", "Ru", "Ru", "Ru", "Ru", "Ru", "Ru", "Ru", "Ru", "Ru", "Ru", "Ru", "Ru", "Ru", "Ru", "Ru", "Ru", "Ru", "Ru", "Ru", "Ru", "Ru", "Ru", "Ru", "Ru", "Ru", "Ru", "Ru", "Ru", "Ru", "Ru", "Ru"], "cell": [[6.75925, 2.341473, 0.0], [1.35185, 7.024419, 0.0], [0.225308, 2.809767, 25.827049]], "positions": [[0.902868, 3.211576, 22.634739], [6.273424, 4.771866, 20.570507], [2.272997, 5.568204, 22.641307], [0.995891, 4.755861, 20.528429], [3.634771, 7.895809, 22.659712], [2.262351, 7.191777, 20.583], [4.953037, 10.230827, 22.644286], [3.587868, 9.466134, 20.482817], [4.951775, 5.563034, 22.679891], [3.578474, 4.743721, 20.551294], [6.321469, 7.865378, 22.657082], [4.992962, 7.099325, 20.512741], [7.659033, 10.244788, 22.645814], [6.302421, 9.418321, 20.603267], [0.686711, 0.401295, 1.081702], [7.665914, 11.79725, 24.779835], [2.037118, 2.747386, 1.080806], [0.915997, 4.772589, 24.774962], [3.38613, 5.085299, 1.077103], [2.259016, 7.119687, 24.779676], [4.741876, 7.427949, 1.081066], [3.609691, 9.457248, 24.762253], [4.742724, 2.742212, 1.099537], [3.611227, 4.769961, 24.778631], [6.094287, 5.078427, 1.082655], [4.96678, 7.113478, 24.78574], [7.437415, 7.425723, 1.085965], [6.316775, 9.451075, 24.780367], [2.073836, 7.429092, 5.292091], [7.447708, 8.988986, 3.225661], [2.058842, 2.777042, 5.256673], [0.695641, 1.953935, 3.215358], [3.355308, 5.101786, 5.345286], [2.030174, 4.332796, 3.208727], [4.771797, 7.448068, 5.310386], [3.399852, 6.637977, 3.18046], [4.764372, 2.740607, 5.386003], [3.401707, 1.964692, 3.215275], [6.095573, 5.000514, 5.281654], [4.718445, 4.304192, 3.206577], [7.356886, 7.44464, 5.325313], [6.078654, 6.628881, 3.219114], [1.527866, 5.028132, 16.110754], [6.664718, 7.181141, 18.223745], [4.035603, 4.066397, 16.116173], [2.498455, 3.848061, 18.25843], [7.931295, 10.066205, 16.132493], [6.378504, 9.893301, 18.171444], [3.668701, 6.715937, 16.137154], [2.118374, 6.446765, 18.192878], [6.184978, 5.710265, 16.138042], [4.672639, 5.524188, 18.300774], [3.288831, 9.412189, 16.096887], [0.430285, 2.116533, 18.216664], [5.777623, 8.407314, 16.131516], [4.251338, 8.155354, 18.227038], [1.547048, 5.052375, 11.862162], [6.749485, 7.171768, 13.999498], [4.0543, 4.053639, 11.860983], [2.508498, 3.827598, 13.985798], [7.913766, 10.072383, 11.869683], [6.371462, 9.851587, 13.999765], [3.662779, 6.722991, 11.852136], [2.12053, 6.497933, 13.99763], [6.176185, 5.726581, 11.863688], [4.634583, 5.501326, 14.008517], [1.924368, 2.37216, 11.861516], [0.383234, 2.151433, 13.992624], [5.788143, 8.395804, 11.874574], [4.242523, 8.169536, 14.001038], [1.635983, 5.043784, 7.643166], [6.769664, 7.19568, 9.746989], [4.04586, 4.058929, 7.639888], [2.518893, 3.815795, 9.731402], [7.87046, 10.105978, 7.635613], [5.010824, 2.811502, 9.765272], [3.630803, 6.701983, 7.554616], [2.112703, 6.516207, 9.725546], [6.170389, 5.782035, 7.66414], [4.627182, 5.50647, 9.725727], [1.912656, 2.330351, 7.690208], [0.361871, 2.15711, 9.729363], [5.796156, 8.373907, 7.608014], [4.259148, 8.157594, 9.742872]]}, "relaxed_by_dft_angstrom": {"symbols": ["Ru", "Ru", "Ru", "Ru", "Ru", "Ru", "Ru", "Ru", "Ru", "Ru", "Ru", "Ru", "Ru", "Ru", "Ru", "Ru", "Ru", "Ru", "Ru", "Ru", "Ru", "Ru", "Ru", "Ru", "Ru", "Ru", "Ru", "Ru", "Ru", "Ru", "Ru", "Ru", "Ru", "Ru", "Ru", "Ru", "Ru", "Ru", "Ru", "Ru", "Ru", "Ru", "Ru", "Ru", "Ru", "Ru", "Ru", "Ru", "Ru", "Ru", "Ru", "Ru", "Ru", "Ru", "Ru", "Ru", "Ru", "Ru", "Ru", "Ru", "Ru", "Ru", "Ru", "Ru", "Ru", "Ru", "Ru", "Ru", "Ru", "Ru", "Ru", "Ru", "Ru", "Ru", "Ru", "Ru", "Ru", "Ru", "Ru", "Ru", "Ru", "Ru", "Ru", "Ru"], "cell": [[6.75925, 2.341473, 0.0], [1.35185, 7.024419, 0.0], [0.225308, 2.809767, 25.827049]], "positions": [[0.908792, 3.205476, 22.630252], [6.289533, 4.764894, 20.567296], [2.272858, 5.557547, 22.635755], [0.986373, 4.737231, 20.539075], [3.629604, 7.889319, 22.662644], [2.272736, 7.161603, 20.574546], [4.957556, 10.221301, 22.638516], [3.597254, 9.46409, 20.501941], [4.958827, 5.553173, 22.67764], [3.583399, 4.739599, 20.54551], [6.322589, 7.866634, 22.65319], [4.987436, 7.086538, 20.51908], [7.662405, 10.235023, 22.640287], [6.300674, 9.409823, 20.586335], [0.688528, 0.401273, 1.095444], [7.66629, 11.79822, 24.766783], [2.039298, 2.750667, 1.087625], [0.918363, 4.769259, 24.771678], [3.388663, 5.08893, 1.098839], [2.262864, 7.117142, 24.771539], [4.740085, 7.43395, 1.097937], [3.609862, 9.453592, 24.751876], [4.745325, 2.746498, 1.110454], [3.615456, 4.765013, 24.762643], [6.093595, 5.081548, 1.091955], [4.967098, 7.110065, 24.763826], [7.437149, 7.429977, 1.088748], [6.317033, 9.448626, 24.774463], [2.062757, 7.436791, 5.297872], [7.445714, 8.995305, 3.231039], [2.064392, 2.788939, 5.275507], [0.695929, 1.963811, 3.220875], [3.366294, 5.114991, 5.339251], [2.032436, 4.332841, 3.21257], [4.76922, 7.453279, 5.315918], [3.395908, 6.647746, 3.182224], [4.759841, 2.743291, 5.36512], [3.399234, 1.97564, 3.221279], [6.088373, 5.031912, 5.288662], [4.727035, 4.310366, 3.203161], [7.369325, 7.462649, 5.316503], [6.082201, 6.64078, 3.224191], [1.530126, 5.043136, 16.115482], [6.673588, 7.184978, 18.225622], [4.039669, 4.070057, 16.118487], [2.489797, 3.851593, 18.252466], [7.925754, 10.073951, 16.134712], [6.375124, 9.906801, 18.189666], [3.66809, 6.725406, 16.140739], [2.125283, 6.468551, 18.201953], [6.18271, 5.722132, 16.143165], [4.661313, 5.544233, 18.273199], [3.285354, 9.416169, 16.100107], [0.416734, 2.141605, 18.21412], [5.780229, 8.416187, 16.133762], [4.257736, 8.169572, 18.232619], [1.549224, 5.049625, 11.85374], [6.744457, 7.173854, 14.006943], [4.054473, 4.050647, 11.844917], [2.507241, 3.82872, 14.003605], [7.910844, 10.067573, 11.860994], [6.368734, 9.854477, 14.011397], [3.661501, 6.720672, 11.840802], [2.120823, 6.497823, 14.005657], [6.172593, 5.725614, 11.855891], [4.633011, 5.502563, 14.019895], [1.923936, 2.368489, 11.849815], [0.383732, 2.155296, 13.99988], [5.786143, 8.393932, 11.855855], [4.23963, 8.171379, 14.016644], [1.622238, 5.03875, 7.640122], [6.764555, 7.179211, 9.741753], [4.036976, 4.044691, 7.632622], [2.513121, 3.805672, 9.728886], [7.878681, 10.081303, 7.640669], [5.010843, 2.807336, 9.762901], [3.637635, 6.68282, 7.584277], [2.112224, 6.502581, 9.719521], [6.159208, 5.759993, 7.656279], [4.624528, 5.495915, 9.721134], [1.912095, 2.314523, 7.671173], [0.364678, 2.149043, 9.725783], [5.803502, 8.370088, 7.613211], [4.252063, 8.153317, 9.739669]]}}, {"cell": "Σ7(0001) twist boundary with one V", "site": "in place of one Ru, 0.2 Å from site 12, 11 neighbours at 2.43–2.94 Å and the next at 3.19", "energy_from_the_grain_eV": -0.204, "dft_version": "0.2.0", "k_mesh": [5, 5, 1], "energy_eV": -491839.75525248767, "stress_GPa": [[0.7782, -0.0067, 0.061], [-0.0067, 0.7552, 0.5137], [0.061, 0.5137, -0.1813]], "total_site_moment_bohr_magnetons": 0.0, "start_made_by": "relaxation in the learned potential PET-OMat", "start_angstrom": {"symbols": ["Ru", "Ru", "Ru", "Ru", "Ru", "Ru", "Ru", "Ru", "Ru", "Ru", "Ru", "Ru", "Ru", "Ru", "Ru", "Ru", "Ru", "Ru", "Ru", "Ru", "Ru", "Ru", "Ru", "Ru", "Ru", "Ru", "Ru", "Ru", "Ru", "Ru", "Ru", "Ru", "Ru", "Ru", "Ru", "Ru", "Ru", "Ru", "Ru", "Ru", "Ru", "Ru", "Ru", "Ru", "Ru", "Ru", "Ru", "Ru", "Ru", "Ru", "Ru", "V", "Ru", "Ru", "Ru", "Ru", "Ru", "Ru", "Ru", "Ru", "Ru", "Ru", "Ru", "Ru", "Ru", "Ru", "Ru", "Ru", "Ru", "Ru", "Ru", "Ru", "Ru", "Ru", "Ru", "Ru", "Ru", "Ru", "Ru", "Ru", "Ru", "Ru", "Ru", "Ru"], "cell": [[6.75925, 2.341473, 0.0], [1.35185, 7.024419, 0.0], [0.225308, 2.809767, 25.827049]], "positions": [[1.197043, 3.321287, 22.643733], [6.578836, 4.941728, 20.580439], [2.532549, 5.660453, 22.639544], [1.17894, 4.867021, 20.4744], [3.883858, 7.990657, 22.692599], [2.551104, 7.223019, 20.537775], [5.247923, 10.316787, 22.639112], [3.902357, 9.556923, 20.579846], [5.216618, 5.657308, 22.650479], [3.818129, 4.797966, 20.511075], [6.589355, 7.984523, 22.654743], [5.220918, 7.192362, 20.553283], [7.963508, 10.349095, 22.639209], [6.65779, 9.519176, 20.580321], [0.959405, 0.511734, 1.090872], [7.937363, 11.910489, 24.76633], [2.317466, 2.857628, 1.096133], [1.18868, 4.878778, 24.763256], [3.667869, 5.194305, 1.114389], [2.537608, 7.218869, 24.778752], [5.013968, 7.537015, 1.099243], [3.887194, 9.560357, 24.768669], [5.013154, 2.852922, 1.110255], [3.88859, 4.870239, 24.761696], [6.371422, 5.192336, 1.098027], [5.240587, 7.214297, 24.767652], [7.713115, 7.539443, 1.085921], [6.595478, 9.560901, 24.775956], [2.29339, 7.564312, 5.352653], [7.717991, 9.123373, 3.214133], [2.385006, 2.928092, 5.33081], [0.985813, 2.070718, 3.20965], [3.676924, 5.190756, 5.307887], [2.315933, 4.428078, 3.224866], [4.999659, 7.482957, 5.318778], [3.646204, 6.767498, 3.188702], [4.967772, 2.849705, 5.374728], [3.662094, 2.066478, 3.234093], [6.393915, 5.177212, 5.293248], [5.025808, 4.409882, 3.224465], [7.693092, 7.580146, 5.253807], [6.357967, 6.751545, 3.228715], [1.280279, 4.952753, 16.106359], [6.473974, 7.064813, 18.241175], [3.773075, 3.973248, 16.128063], [2.254945, 3.755824, 18.25533], [7.624879, 9.956475, 16.146664], [6.037062, 9.783315, 18.217645], [3.390502, 6.623902, 16.141823], [1.831621, 6.397692, 18.238027], [5.911999, 5.62305, 16.1542], [4.439425, 5.512762, 18.227715], [3.02251, 9.307706, 16.135173], [0.148647, 1.997491, 18.198602], [5.512534, 8.286213, 16.149126], [3.978324, 8.051776, 18.322042], [1.276389, 4.941567, 11.861249], [6.478715, 7.070451, 14.004584], [3.780447, 3.942804, 11.865502], [2.23285, 3.719023, 14.010648], [7.643606, 9.960966, 11.866177], [6.094359, 9.743256, 14.016196], [3.396835, 6.619865, 11.847968], [1.848744, 6.396484, 14.005944], [5.897913, 5.619562, 11.867727], [4.364342, 5.399735, 14.030755], [1.650784, 2.262404, 11.852345], [0.114824, 2.044654, 14.009485], [5.515434, 8.28995, 11.855031], [3.972511, 8.071268, 14.027502], [1.292319, 4.925894, 7.693764], [6.481246, 7.063122, 9.734491], [3.756054, 3.89941, 7.599406], [2.243799, 3.685156, 9.745456], [7.689698, 9.941007, 7.648988], [4.749257, 2.728234, 9.771712], [3.41579, 6.621447, 7.59891], [1.860735, 6.389997, 9.732404], [5.844359, 5.658142, 7.666851], [4.339088, 5.370496, 9.746194], [1.596846, 2.18763, 7.606332], [0.093033, 2.045097, 9.731694], [5.558046, 8.31158, 7.666919], [3.970884, 8.066726, 9.725664]]}, "relaxed_by_dft_angstrom": {"symbols": ["Ru", "Ru", "Ru", "Ru", "Ru", "Ru", "Ru", "Ru", "Ru", "Ru", "Ru", "Ru", "Ru", "Ru", "Ru", "Ru", "Ru", "Ru", "Ru", "Ru", "Ru", "Ru", "Ru", "Ru", "Ru", "Ru", "Ru", "Ru", "Ru", "Ru", "Ru", "Ru", "Ru", "Ru", "Ru", "Ru", "Ru", "Ru", "Ru", "Ru", "Ru", "Ru", "Ru", "Ru", "Ru", "Ru", "Ru", "Ru", "Ru", "Ru", "Ru", "V", "Ru", "Ru", "Ru", "Ru", "Ru", "Ru", "Ru", "Ru", "Ru", "Ru", "Ru", "Ru", "Ru", "Ru", "Ru", "Ru", "Ru", "Ru", "Ru", "Ru", "Ru", "Ru", "Ru", "Ru", "Ru", "Ru", "Ru", "Ru", "Ru", "Ru", "Ru", "Ru"], "cell": [[6.75925, 2.341473, 0.0], [1.35185, 7.024419, 0.0], [0.225308, 2.809767, 25.827049]], "positions": [[1.185005, 3.318288, 22.643735], [6.566193, 4.926317, 20.570814], [2.53283, 5.659336, 22.639775], [1.185582, 4.859415, 20.495707], [3.883466, 7.990757, 22.688645], [2.540233, 7.229944, 20.549876], [5.241447, 10.323111, 22.635028], [3.885308, 9.546183, 20.541839], [5.211925, 5.653758, 22.648074], [3.810131, 4.802441, 20.497353], [6.585078, 7.980865, 22.652806], [5.218167, 7.195913, 20.547341], [7.950111, 10.346544, 22.637595], [6.649548, 9.512464, 20.582908], [0.952218, 0.515252, 1.096141], [7.931769, 11.909567, 24.767641], [2.309994, 2.859482, 1.101959], [1.181875, 4.878117, 24.757019], [3.661232, 5.194303, 1.106285], [2.532878, 7.215173, 24.773143], [5.006064, 7.537461, 1.089557], [3.880602, 9.560098, 24.760286], [5.005004, 2.852016, 1.104944], [3.879893, 4.871608, 24.76626], [6.36803, 5.189271, 1.09694], [5.235396, 7.214697, 24.76801], [7.710211, 7.539679, 1.083244], [6.588979, 9.55889, 24.780249], [2.307114, 7.567544, 5.343212], [7.713977, 9.118128, 3.212071], [2.368861, 2.914224, 5.313734], [0.972681, 2.072141, 3.207109], [3.658497, 5.188743, 5.32725], [2.304566, 4.437008, 3.228688], [4.994104, 7.512685, 5.309388], [3.64782, 6.763586, 3.185439], [4.968721, 2.874847, 5.364112], [3.657382, 2.069461, 3.2298], [6.384049, 5.163273, 5.292055], [5.010368, 4.412776, 3.230985], [7.672109, 7.578207, 5.282515], [6.351677, 6.752019, 3.226331], [1.277975, 4.943904, 16.111429], [6.47063, 7.077189, 18.254115], [3.778695, 3.973754, 16.126441], [2.271945, 3.772486, 18.259272], [7.639042, 9.961306, 16.151211], [6.048182, 9.780594, 18.219143], [3.398931, 6.616948, 16.139674], [1.837036, 6.385541, 18.228426], [5.913631, 5.61622, 16.163358], [4.442283, 5.517099, 18.266055], [3.030278, 9.311818, 16.129721], [0.171667, 2.001504, 18.210155], [5.5164, 8.288063, 16.153678], [3.980275, 8.039454, 18.286012], [1.28166, 4.942904, 11.86418], [6.486978, 7.07348, 14.008236], [3.786376, 3.941499, 11.865625], [2.236659, 3.725296, 14.006064], [7.651548, 9.959741, 11.868757], [6.1002, 9.743762, 14.018432], [3.401779, 6.619774, 11.849123], [1.854146, 6.395103, 14.013239], [5.905272, 5.616721, 11.870965], [4.3715, 5.400411, 14.033695], [1.655173, 2.261851, 11.854808], [0.119852, 2.04216, 14.006999], [5.521123, 8.290609, 11.866501], [3.982594, 8.068224, 14.021273], [1.317787, 4.916773, 7.676131], [6.494779, 7.068744, 9.735742], [3.77679, 3.901664, 7.612142], [2.249848, 3.693289, 9.749316], [7.681793, 9.959227, 7.638061], [4.755228, 2.71984, 9.770971], [3.400014, 6.632159, 7.591727], [1.863807, 6.389376, 9.729728], [5.864769, 5.648564, 7.668593], [4.351225, 5.375707, 9.757547], [1.615811, 2.193011, 7.634883], [0.099179, 2.042959, 9.728367], [5.545389, 8.29599, 7.659387], [3.981734, 8.061012, 9.727039]]}}, {"cell": "Σ7(0001) twist boundary with one V", "site": "in place of one Ru, 0.1 Å from site 4, 11 neighbours at 2.57–2.77 Å and the next at 3.17", "energy_from_the_grain_eV": -0.179, "dft_version": "0.2.0", "k_mesh": [5, 5, 1], "energy_eV": -491839.7304757043, "stress_GPa": [[0.9053, 0.053, 0.1052], [0.053, 0.6887, 0.4249], [0.1052, 0.4249, -0.3551]], "total_site_moment_bohr_magnetons": 0.0, "start_made_by": "relaxation in the learned potential PET-OMat", "start_angstrom": {"symbols": ["Ru", "Ru", "Ru", "Ru", "Ru", "Ru", "Ru", "Ru", "Ru", "V", "Ru", "Ru", "Ru", "Ru", "Ru", "Ru", "Ru", "Ru", "Ru", "Ru", "Ru", "Ru", "Ru", "Ru", "Ru", "Ru", "Ru", "Ru", "Ru", "Ru", "Ru", "Ru", "Ru", "Ru", "Ru", "Ru", "Ru", "Ru", "Ru", "Ru", "Ru", "Ru", "Ru", "Ru", "Ru", "Ru", "Ru", "Ru", "Ru", "Ru", "Ru", "Ru", "Ru", "Ru", "Ru", "Ru", "Ru", "Ru", "Ru", "Ru", "Ru", "Ru", "Ru", "Ru", "Ru", "Ru", "Ru", "Ru", "Ru", "Ru", "Ru", "Ru", "Ru", "Ru", "Ru", "Ru", "Ru", "Ru", "Ru", "Ru", "Ru", "Ru", "Ru", "Ru"], "cell": [[6.75925, 2.341473, 0.0], [1.35185, 7.024419, 0.0], [0.225308, 2.809767, 25.827049]], "positions": [[0.965504, 3.17345, 22.623262], [6.312546, 4.708496, 20.571106], [2.332779, 5.512192, 22.644655], [1.067445, 4.704168, 20.534275], [3.687815, 7.848863, 22.674048], [2.357428, 7.120733, 20.585274], [5.016931, 10.187645, 22.631674], [3.651032, 9.450911, 20.523425], [5.00239, 5.513132, 22.668551], [3.665299, 4.6801, 20.493275], [6.376927, 7.824658, 22.672316], [5.036482, 7.059229, 20.521402], [7.716353, 10.190986, 22.6412], [6.37846, 9.35811, 20.591803], [0.740261, 0.359831, 1.101059], [7.719887, 11.757061, 24.772957], [2.094751, 2.708959, 1.093174], [0.970671, 4.72412, 24.784812], [3.440536, 5.046785, 1.106477], [2.317845, 7.078247, 24.781799], [4.792386, 7.393835, 1.099566], [3.659782, 9.413132, 24.764545], [4.795476, 2.706017, 1.115639], [3.669766, 4.723051, 24.75423], [6.146385, 5.040074, 1.101536], [5.020249, 7.069118, 24.776844], [7.48863, 7.389132, 1.092014], [6.372734, 9.408134, 24.783072], [2.096892, 7.396723, 5.307785], [7.492546, 8.955633, 3.234516], [2.126934, 2.742068, 5.280629], [0.749826, 1.921374, 3.225945], [3.411473, 5.083603, 5.333638], [2.082741, 4.289475, 3.225292], [4.819345, 7.400699, 5.331462], [3.44766, 6.612629, 3.188107], [4.808678, 2.721999, 5.380555], [3.454008, 1.928159, 3.223029], [6.150524, 4.982157, 5.304042], [4.781283, 4.271443, 3.217102], [7.428867, 7.417307, 5.305106], [6.131013, 6.598293, 3.224055], [1.483001, 5.087965, 16.111335], [6.639878, 7.229834, 18.247226], [3.986896, 4.112612, 16.122079], [2.437811, 3.876308, 18.262206], [7.868103, 10.115399, 16.14582], [6.311979, 9.955503, 18.208726], [3.612737, 6.765662, 16.147531], [2.061679, 6.511711, 18.210624], [6.13316, 5.769009, 16.151333], [4.619481, 5.588289, 18.270731], [3.243756, 9.455799, 16.106677], [0.373547, 2.189495, 18.204398], [5.732371, 8.457483, 16.146582], [4.210001, 8.189358, 18.253569], [1.497949, 5.093302, 11.860827], [6.693113, 7.217732, 14.014945], [4.004288, 4.092104, 11.852727], [2.456672, 3.87085, 14.007985], [7.860895, 10.111249, 11.870139], [6.316714, 9.89712, 14.019438], [3.61259, 6.763944, 11.846855], [2.069704, 6.54229, 14.011487], [6.121848, 5.770123, 11.861678], [4.583068, 5.545877, 14.024894], [1.872308, 2.412138, 11.856998], [0.332377, 2.198524, 14.009645], [5.735118, 8.436573, 11.860299], [4.189817, 8.212926, 14.024935], [1.57402, 5.088099, 7.65667], [6.7156, 7.219654, 9.740535], [3.991241, 4.067311, 7.647421], [2.463139, 3.849023, 9.737011], [7.837645, 10.124617, 7.630283], [4.968196, 2.850881, 9.770689], [3.602079, 6.727076, 7.587383], [2.064031, 6.550453, 9.731848], [6.095046, 5.815536, 7.6461], [4.574569, 5.535132, 9.727648], [1.855395, 2.36436, 7.679179], [0.308844, 2.192674, 9.734298], [5.745307, 8.408269, 7.634253], [4.196635, 8.19726, 9.741815]]}, "relaxed_by_dft_angstrom": {"symbols": ["Ru", "Ru", "Ru", "Ru", "Ru", "Ru", "Ru", "Ru", "Ru", "V", "Ru", "Ru", "Ru", "Ru", "Ru", "Ru", "Ru", "Ru", "Ru", "Ru", "Ru", "Ru", "Ru", "Ru", "Ru", "Ru", "Ru", "Ru", "Ru", "Ru", "Ru", "Ru", "Ru", "Ru", "Ru", "Ru", "Ru", "Ru", "Ru", "Ru", "Ru", "Ru", "Ru", "Ru", "Ru", "Ru", "Ru", "Ru", "Ru", "Ru", "Ru", "Ru", "Ru", "Ru", "Ru", "Ru", "Ru", "Ru", "Ru", "Ru", "Ru", "Ru", "Ru", "Ru", "Ru", "Ru", "Ru", "Ru", "Ru", "Ru", "Ru", "Ru", "Ru", "Ru", "Ru", "Ru", "Ru", "Ru", "Ru", "Ru", "Ru", "Ru", "Ru", "Ru"], "cell": [[6.75925, 2.341473, 0.0], [1.35185, 7.024419, 0.0], [0.225308, 2.809767, 25.827049]], "positions": [[0.967583, 3.17701, 22.621155], [6.311585, 4.712902, 20.562304], [2.334973, 5.518622, 22.643656], [1.070464, 4.709917, 20.529693], [3.689483, 7.856943, 22.66987], [2.352844, 7.124913, 20.586991], [5.014294, 10.198082, 22.635656], [3.658397, 9.458009, 20.503621], [5.001336, 5.515563, 22.66513], [3.660099, 4.678897, 20.499272], [6.377593, 7.828587, 22.676315], [5.038744, 7.06082, 20.525339], [7.718332, 10.19633, 22.640476], [6.368778, 9.371378, 20.599265], [0.743718, 0.363618, 1.093699], [7.721476, 11.760988, 24.771655], [2.096124, 2.71409, 1.096549], [0.972554, 4.726871, 24.78553], [3.443862, 5.049666, 1.100574], [2.321357, 7.080908, 24.783646], [4.797064, 7.396639, 1.09996], [3.659908, 9.418824, 24.76534], [4.800539, 2.709761, 1.115037], [3.670905, 4.728736, 24.752357], [6.150939, 5.044415, 1.102036], [5.017199, 7.073042, 24.780499], [7.491091, 7.394095, 1.087292], [6.374547, 9.413508, 24.784092], [2.109318, 7.405758, 5.30829], [7.500376, 8.960593, 3.234455], [2.137131, 2.750638, 5.284095], [0.756727, 1.926648, 3.22559], [3.423905, 5.084977, 5.334868], [2.087269, 4.296328, 3.226283], [4.823441, 7.406374, 5.325939], [3.450519, 6.614358, 3.185597], [4.822245, 2.726633, 5.379997], [3.456635, 1.933481, 3.214071], [6.156781, 4.988042, 5.297943], [4.785415, 4.274888, 3.218288], [7.430848, 7.425347, 5.310964], [6.13831, 6.602749, 3.22656], [1.479725, 5.08617, 16.11007], [6.635264, 7.219676, 18.249396], [3.98904, 4.104903, 16.126394], [2.435818, 3.872907, 18.25907], [7.868448, 10.109564, 16.144867], [6.312169, 9.936092, 18.209297], [3.608222, 6.75872, 16.148896], [2.056136, 6.504718, 18.216085], [6.13062, 5.76043, 16.151335], [4.611839, 5.580726, 18.289252], [3.239383, 9.453871, 16.109373], [0.372415, 2.180954, 18.210988], [5.728801, 8.447929, 16.146462], [4.211494, 8.186085, 18.249369], [1.494786, 5.091624, 11.861175], [6.69079, 7.215472, 14.011989], [4.002122, 4.087747, 11.855476], [2.455049, 3.867875, 14.00838], [7.85913, 10.108161, 11.86907], [6.312892, 9.895137, 14.019425], [3.610365, 6.760953, 11.848014], [2.067419, 6.539629, 14.013758], [6.118521, 5.766183, 11.864272], [4.580278, 5.542017, 14.027359], [1.868043, 2.408134, 11.858104], [0.330488, 2.196352, 14.007151], [5.732592, 8.433303, 11.860965], [4.187348, 8.209846, 14.024013], [1.568879, 5.08082, 7.655121], [6.712719, 7.217648, 9.741], [3.98844, 4.066674, 7.646812], [2.458645, 3.844213, 9.737994], [7.829972, 10.11743, 7.633405], [4.961898, 2.848985, 9.770777], [3.598862, 6.726599, 7.585462], [2.060791, 6.546247, 9.73161], [6.091194, 5.80812, 7.655799], [4.57063, 5.531862, 9.729459], [1.849117, 2.352784, 7.675198], [0.30615, 2.188627, 9.732335], [5.745493, 8.401616, 7.626738], [4.194454, 8.194505, 9.740407]]}}, {"cell": "Σ7(0001) twist boundary with one V", "site": "in place of one Ru, 0.1 Å from site 6, 11 neighbours at 2.42–2.94 Å and the next at 3.29", "energy_from_the_grain_eV": -0.155, "dft_version": "0.2.0", "k_mesh": [5, 5, 1], "energy_eV": -491839.7060813804, "stress_GPa": [[0.6938, -0.0331, 0.3632], [-0.0331, 0.7637, 0.1207], [0.3632, 0.1207, -0.1585]], "total_site_moment_bohr_magnetons": 0.0, "start_made_by": "relaxation in the learned potential PET-OMat", "start_angstrom": {"symbols": ["Ru", "V", "Ru", "Ru", "Ru", "Ru", "Ru", "Ru", "Ru", "Ru", "Ru", "Ru", "Ru", "Ru", "Ru", "Ru", "Ru", "Ru", "Ru", "Ru", "Ru", "Ru", "Ru", "Ru", "Ru", "Ru", "Ru", "Ru", "Ru", "Ru", "Ru", "Ru", "Ru", "Ru", "Ru", "Ru", "Ru", "Ru", "Ru", "Ru", "Ru", "Ru", "Ru", "Ru", "Ru", "Ru", "Ru", "Ru", "Ru", "Ru", "Ru", "Ru", "Ru", "Ru", "Ru", "Ru", "Ru", "Ru", "Ru", "Ru", "Ru", "Ru", "Ru", "Ru", "Ru", "Ru", "Ru", "Ru", "Ru", "Ru", "Ru", "Ru", "Ru", "Ru", "Ru", "Ru", "Ru", "Ru", "Ru", "Ru", "Ru", "Ru", "Ru", "Ru"], "cell": [[6.75925, 2.341473, 0.0], [1.35185, 7.024419, 0.0], [0.225308, 2.809767, 25.827049]], "positions": [[0.981646, 3.199788, 22.637942], [6.31739, 4.809936, 20.535089], [2.347573, 5.555538, 22.634627], [1.040513, 4.735278, 20.536545], [3.69866, 7.887459, 22.66741], [2.348903, 7.169396, 20.562644], [5.042328, 10.215505, 22.633015], [3.66209, 9.472661, 20.516954], [5.045881, 5.539845, 22.663792], [3.646677, 4.725392, 20.539073], [6.399126, 7.856232, 22.662934], [5.075187, 7.080327, 20.520454], [7.746828, 10.23209, 22.646645], [6.383934, 9.408087, 20.592167], [0.764579, 0.392909, 1.098221], [7.743803, 11.791247, 24.757635], [2.120154, 2.743315, 1.094861], [0.996843, 4.76479, 24.779165], [3.46648, 5.081474, 1.105063], [2.346401, 7.108639, 24.781894], [4.819864, 7.426431, 1.098663], [3.692785, 9.44572, 24.762541], [4.823661, 2.738853, 1.1144], [3.692564, 4.756758, 24.767043], [6.173366, 5.071217, 1.096702], [5.043842, 7.102881, 24.770487], [7.516401, 7.423513, 1.090156], [6.394066, 9.440759, 24.783152], [2.124936, 7.434178, 5.311214], [7.520711, 8.991954, 3.23162], [2.163284, 2.783944, 5.287338], [0.78093, 1.955421, 3.226034], [3.444954, 5.107904, 5.329397], [2.110289, 4.323284, 3.223847], [4.837804, 7.423854, 5.328525], [3.470781, 6.645242, 3.184843], [4.830863, 2.746325, 5.387365], [3.479411, 1.960102, 3.223783], [6.178134, 5.01776, 5.298589], [4.809524, 4.301746, 3.216254], [7.452103, 7.454988, 5.295986], [6.156782, 6.630862, 3.224481], [1.459886, 5.048176, 16.113646], [6.621411, 7.184779, 18.244388], [3.96694, 4.07776, 16.120451], [2.42867, 3.863402, 18.265226], [7.844296, 10.083402, 16.145738], [6.285044, 9.914771, 18.203615], [3.590368, 6.73573, 16.145543], [2.035012, 6.481628, 18.202795], [6.116675, 5.728484, 16.15825], [4.584338, 5.571531, 18.241952], [3.213588, 9.42404, 16.110674], [0.363307, 2.137928, 18.266491], [5.710239, 8.420168, 16.148724], [4.187432, 8.158628, 18.259965], [1.476074, 5.055936, 11.862169], [6.670614, 7.180504, 14.015585], [3.981633, 4.056066, 11.856299], [2.434517, 3.83365, 14.011333], [7.839924, 10.074277, 11.870092], [6.296293, 9.860448, 14.01974], [3.590972, 6.728755, 11.847907], [2.046828, 6.506055, 14.013577], [6.100196, 5.734163, 11.863798], [4.562298, 5.511059, 14.024941], [1.850535, 2.375449, 11.857757], [0.31108, 2.161866, 14.011456], [5.714072, 8.400713, 11.860101], [4.168443, 8.17866, 14.02841], [1.550753, 5.050779, 7.658245], [6.693854, 7.185084, 9.738661], [3.964316, 4.032454, 7.645001], [2.44063, 3.808415, 9.736773], [7.823619, 10.084312, 7.635828], [4.945758, 2.818627, 9.773732], [3.585704, 6.699345, 7.581015], [2.045023, 6.512852, 9.731288], [6.06779, 5.78065, 7.656215], [4.549414, 5.497947, 9.730898], [1.825601, 2.316997, 7.67324], [0.286742, 2.155937, 9.735324], [5.732804, 8.382782, 7.634798], [4.176392, 8.163415, 9.741854]]}, "relaxed_by_dft_angstrom": {"symbols": ["Ru", "V", "Ru", "Ru", "Ru", "Ru", "Ru", "Ru", "Ru", "Ru", "Ru", "Ru", "Ru", "Ru", "Ru", "Ru", "Ru", "Ru", "Ru", "Ru", "Ru", "Ru", "Ru", "Ru", "Ru", "Ru", "Ru", "Ru", "Ru", "Ru", "Ru", "Ru", "Ru", "Ru", "Ru", "Ru", "Ru", "Ru", "Ru", "Ru", "Ru", "Ru", "Ru", "Ru", "Ru", "Ru", "Ru", "Ru", "Ru", "Ru", "Ru", "Ru", "Ru", "Ru", "Ru", "Ru", "Ru", "Ru", "Ru", "Ru", "Ru", "Ru", "Ru", "Ru", "Ru", "Ru", "Ru", "Ru", "Ru", "Ru", "Ru", "Ru", "Ru", "Ru", "Ru", "Ru", "Ru", "Ru", "Ru", "Ru", "Ru", "Ru", "Ru", "Ru"], "cell": [[6.75925, 2.341473, 0.0], [1.35185, 7.024419, 0.0], [0.225308, 2.809767, 25.827049]], "positions": [[0.969937, 3.20677, 22.637823], [6.31214, 4.838209, 20.536833], [2.338959, 5.567602, 22.640389], [1.036314, 4.740723, 20.54159], [3.689735, 7.893296, 22.659851], [2.322949, 7.189072, 20.560257], [5.025479, 10.226949, 22.636356], [3.644541, 9.476925, 20.499692], [5.035657, 5.54701, 22.664768], [3.631281, 4.745444, 20.544262], [6.391603, 7.867675, 22.664189], [5.071384, 7.086087, 20.52169], [7.734344, 10.243464, 22.64006], [6.359594, 9.419492, 20.591524], [0.762467, 0.395368, 1.10021], [7.738863, 11.79517, 24.755008], [2.117556, 2.74467, 1.095467], [0.989146, 4.770468, 24.777339], [3.466077, 5.082681, 1.098701], [2.342345, 7.117644, 24.786886], [4.818808, 7.427894, 1.093847], [3.686575, 9.448282, 24.7618], [4.820278, 2.741522, 1.113621], [3.686963, 4.75928, 24.770678], [6.171213, 5.07085, 1.09068], [5.038242, 7.109812, 24.771532], [7.512667, 7.422942, 1.092995], [6.38927, 9.447874, 24.783062], [2.133168, 7.430235, 5.313152], [7.522854, 8.988907, 3.226276], [2.164248, 2.77743, 5.282695], [0.781093, 1.953924, 3.226334], [3.445862, 5.103122, 5.334182], [2.112074, 4.322174, 3.226431], [4.837665, 7.424811, 5.322791], [3.474289, 6.641192, 3.183272], [4.83678, 2.747557, 5.382174], [3.479353, 1.958659, 3.222854], [6.180126, 5.008413, 5.297352], [4.809448, 4.300895, 3.218406], [7.45001, 7.450912, 5.309207], [6.159078, 6.626214, 3.226023], [1.466898, 5.036178, 16.112898], [6.631155, 7.166164, 18.240129], [3.97741, 4.06549, 16.124194], [2.444592, 3.858301, 18.261443], [7.856253, 10.077353, 16.146282], [6.306259, 9.902749, 18.211261], [3.606415, 6.727445, 16.14104], [2.061817, 6.462797, 18.196487], [6.126565, 5.714694, 16.160008], [4.592874, 5.550183, 18.260704], [3.220761, 9.414919, 16.111225], [0.380417, 2.120281, 18.289337], [5.719437, 8.412107, 16.150454], [4.199236, 8.144144, 18.254395], [1.477864, 5.056466, 11.863342], [6.67707, 7.175282, 14.01307], [3.983581, 4.054988, 11.857828], [2.440859, 3.827848, 14.009923], [7.84151, 10.074003, 11.869183], [6.302298, 9.854627, 14.020884], [3.59393, 6.728247, 11.849714], [2.052298, 6.500028, 14.013376], [6.100973, 5.732328, 11.866039], [4.569119, 5.505524, 14.027992], [1.850379, 2.374163, 11.856261], [0.31729, 2.157043, 14.011585], [5.714042, 8.400259, 11.860744], [4.174662, 8.173452, 14.024938], [1.549055, 5.054431, 7.656324], [6.693052, 7.188182, 9.738014], [3.966062, 4.039338, 7.64307], [2.438706, 3.811845, 9.736819], [7.81282, 10.093452, 7.633878], [4.94276, 2.819917, 9.773542], [3.581155, 6.707733, 7.585669], [2.043313, 6.515125, 9.73068], [6.068453, 5.785513, 7.656312], [4.548826, 5.500851, 9.728769], [1.822145, 2.320123, 7.669884], [0.28624, 2.159183, 9.733518], [5.727028, 8.384968, 7.629676], [4.175126, 8.165885, 9.738895]]}}], "run_times": ["r²SCAN lattice constants in the DFT code (2 atoms): 54 s on 16 vCPUs (Intel Xeon).", "r²SCAN equation of state in the DFT code (2 atoms): 19 s on 16 vCPUs (AMD EPYC).", "vibrations with the learned potential PET-OMat (96 atoms): 56 s on 16 vCPUs (AMD EPYC).", "search for sites, and vibrations, with the learned potential PET-OMat, 4 runs (80 to 96 atoms): 68 to 249 s each on 16 vCPUs (AMD EPYC).", "r²SCAN relaxation, 4 runs (80 to 96 atoms): 39 to 280 s each on 16 vCPUs (AMD EPYC, Intel Xeon).", "r²SCAN relaxation, 10 runs (80 to 96 atoms): 873 to 2,849 s each on 60 vCPUs (AMD EPYC).", "search for the boundary's structure with the learned potential PET-OMat, 3 runs (80 to 88 atoms): 65 to 67 s each on 16 vCPUs (AMD EPYC)."]}